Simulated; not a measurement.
{"material": "V in Ag at 600 K", "family": "solutes at the grain boundaries of a chip's metals", "design": {"metal": "Ag", "solute": "V", "kelvin": 600}, "subject": "A solute's segregation to high-angle grain boundaries of a metal", "method": "The DFT code: r²SCAN with PAW at 420 eV and Gaussian smearing of 0.2 eV, extrapolated to none, with spin where the host is Ni, and a starting spin on solutes that may keep one. One solute lies in a cube of 108 atoms, or at one of three high-angle boundaries in a periodic bicrystal of 88 to 100. The learned potential PET-OMat (or PET-MAD, for O and F in Ni) picks up to four sites at each, and DFT relaxes them. The boundaries' widths, the harmonic vibrations and the thermal expansion come from such a potential. White and Coghlan's isotherm combines the sites. Each energy is corrected, from DFT's stress, for the strain that the cell would release if the grain could swell or the boundary widen. The boundary's stiffness is the potential's.", "check_against_measurements": {"summary": "Fourteen pairs, eleven in Cu or Ni and one each in Al, Pt and Nb, were compared with tracer diffusion, Auger spectra, microanalysis and boundary energies (among them Divinski and co-workers' on Ag, Bi, Ge and Ni in Cu), whose methods can differ by 0.3 eV, and by 0.9 for Fe in Cu. The change between two solutes, which was tested only in Cu and Ni, was 0.28 eV off, against 0.46 for predicting no change (in Cu alone, 0.27 against 0.34), with 17 of 18 large changes in the right direction, and our values were on average 0.2 eV too strong, and up to 0.5, or 0.7 for Co in Nb, a metal that isn't offered because one of our boundaries in it is unsound. The measured values were about 0.6 of ours, so the error grows with the strength, and none stronger than −1.1 eV was checked outside Fe. In Fe, which isn't offered, ten pairs did worse than predicting no change (0.55 against 0.35). Six more pairs, whose measurements are probably only bounds, came out 0.2 to 0.7 eV stronger than those, and nothing checks a solute in Ag, the deepest site or the added volume. The clean boundaries' energies, which the reports print, failed a check against hot metals (0.92 J/m² in Cu, against 0.63).", "properties": {"free energy of segregation to the boundaries": {"bar": "missed, with an error in a change of 0.28 eV on the fourteen pairs that we picked after seeing the measurements and before calculating, which is just at the bar and beats the 0.46 of predicting no change, and of 0.47 eV, with 12 of 18 large changes in the right direction, under the rules as first written, where predicting no change gives 0.39", "least_change_taken_as_resolved": "0.55 eV"}}, "failed": {"a clean boundary's energy": "an error in a change of 0.60 in the logarithm, against a bar of 0.30 and 0.50 for predicting no change"}}, "limits": "Three ordered boundaries stand for a polycrystal's. The sites fill independently, so solutes neither attract nor repel one another, beyond their own images 7 to 10 Å away. Whether the solute would dissolve or precipitate isn't tested. A site is set aside if the boundary rebuilds around it and stays so without the solute. In the small cell one grain can slide about 1 Å towards a solute. Such sites are kept, and their number is rough. A solute with no preference comes out near −0.05 eV, since the sites that are counted can make several monolayers. A solute with spin starts from one state in each cell, and no lower one is sought. In test cells of non-magnetic metals, of which only Cu's had a grain boundary, other starts lowered none by more than 0.13 eV, except Co in Au (0.7 eV).", "values": [{"property": "volume that one dissolved atom adds", "value": -0.747, "unit": "Å³"}, {"property": "free energy of segregation to the boundaries", "value": -0.035, "unit": "eV"}, {"property": "segregation energy at the deepest site that was calculated", "value": -0.056, "unit": "eV"}], "free_energy_of_segregation_eV_by_kelvin": {"400": -0.033, "500": -0.033, "600": -0.035, "700": -0.038, "800": -0.042, "900": -0.046}, "report": "Ag is fcc here, with a = 4.105 Å and a bulk modulus of 102 GPa.\nIn the grain, V (in place of one Ag, 12 neighbours at 2.89 Å and the next at 4.10, +2.8 µB) changes the volume by -0.75 Å³, or -4% of one Ag atom's. The learned potential PET-OMat relaxed that cell, and r²SCAN relaxed it further.\nThe energy to move one V from the grain to each site, without vibrations, so that a negative one attracts it. The learned potential PET-OMat picked and first relaxed these sites, and r²SCAN in the DFT code relaxed them further wherever its forces asked for that. A site's number names a place in that clean boundary, and is the same for every solute in this metal. Its count can take in other sites that are nearly alike.\n  Σ5(210) tilt, clean 0.58 J/m² at 0 K:\n    -0.02 eV, counted as 10.6 sites/nm² (in place of one Ag, 0.0 Å from site 6, 12 neighbours at 2.76–2.99 Å and the next at 4.05, +2.7 µB)\n    +0.01 eV, counted as 10.6 sites/nm² (in place of one Ag, 0.0 Å from site 4, 12 neighbours at 2.79–3.02 Å and the next at 3.95, +2.7 µB)\n    +0.02 eV, counted as 10.6 sites/nm² (in place of one Ag, 0.0 Å from site 2, 11 neighbours at 2.81–2.99 Å and the next at 3.80, +2.8 µB)\n    +0.35 eV, counted as 5.3 sites/nm² (interstitial, 11 neighbours at 2.60–3.28 Å and the next at 4.11, +2.6 µB)\n  Σ9(221) tilt, clean 0.45 J/m² at 0 K:\n    +0.01 eV, counted as 15.8 sites/nm² (in place of one Ag, 0.0 Å from site 10, with like sites only 2.90 Å apart, 12 neighbours at 2.83–2.93 Å and the next at 4.05, +2.8 µB)\n    +0.10 eV, counted as 7.9 sites/nm² (in place of one Ag, 0.0 Å from site 5, with like sites only 2.90 Å apart, 11 neighbours at 2.86–2.95 Å and the next at 3.48, +2.8 µB)\n    +0.10 eV, counted as 7.9 sites/nm² (in place of one Ag, 0.1 Å from site 3, with like sites only 2.90 Å apart, 11 neighbours at 2.72–3.37 Å and the next at 3.92, +2.8 µB)\n  Σ5(100) twist, clean 0.47 J/m² at 0 K:\n    -0.06 eV, counted as 23.7 sites/nm² (in place of one Ag, 0.0 Å from site 3, with like sites only 2.85 Å apart, 12 neighbours at 2.84–3.03 Å and the next at 4.04, +2.8 µB)\n    +0.05 eV, counted as 4.7 sites/nm² (in place of one Ag, 0.0 Å from site 2, 12 neighbours at 2.99–3.02 Å and the next at 4.03, +3.0 µB)\n    +0.09 eV, counted as 19.0 sites/nm² (in place of one Ag, 0.0 Å from site 1, with like sites only 2.71 Å apart, 10 neighbours at 2.67–2.98 Å and the next at 3.60, +2.7 µB)\nTo the three boundaries together, at 600 K and a quarter of a monolayer, the free energy of segregation is -0.04 eV. It would be -0.06 without the vibrations and thermal expansion, which are the learned potential's, on the structures that it relaxed.", "cells": [{"cell": "clean grain", "dft_version": "0.2.0", "k_mesh": [6, 6, 6], "energy_eV": -821225.5032094361, "stress_GPa": [[0.0319, -0.0, 0.0], [-0.0, 0.0319, -0.0], [0.0, -0.0, 0.0319]], "total_site_moment_bohr_magnetons": 0.0, "start_made_by": "the ideal lattice", "start_angstrom": {"symbols": ["Ag", "Ag", "Ag", "Ag", "Ag", "Ag", "Ag", "Ag", "Ag", "Ag", "Ag", "Ag", "Ag", "Ag", "Ag", "Ag", "Ag", "Ag", "Ag", "Ag", "Ag", "Ag", "Ag", "Ag", "Ag", "Ag", "Ag", "Ag", "Ag", "Ag", "Ag", "Ag", "Ag", "Ag", "Ag", "Ag", "Ag", "Ag", "Ag", "Ag", "Ag", "Ag", "Ag", "Ag", "Ag", "Ag", "Ag", "Ag", "Ag", "Ag", "Ag", "Ag", "Ag", "Ag", "Ag", "Ag", "Ag", "Ag", "Ag", "Ag", "Ag", "Ag", "Ag", "Ag", "Ag", "Ag", "Ag", "Ag", "Ag", "Ag", "Ag", "Ag", "Ag", "Ag", "Ag", "Ag", "Ag", "Ag", "Ag", "Ag", "Ag", "Ag", "Ag", "Ag", "Ag", "Ag", "Ag", "Ag", "Ag", "Ag", "Ag", "Ag", "Ag", "Ag", "Ag", "Ag", "Ag", "Ag", "Ag", "Ag", "Ag", "Ag", "Ag", "Ag", "Ag", "Ag", "Ag", "Ag"], "cell": [[12.3144, 0.0, 0.0], [0.0, 12.3144, 0.0], [0.0, 0.0, 12.3144]], "positions": [[0.0, 0.0, 0.0], [0.0, 2.0524, 2.0524], [2.0524, 0.0, 2.0524], [2.0524, 2.0524, 0.0], [0.0, 0.0, 4.1048], [0.0, 2.0524, 6.1572], [2.0524, 0.0, 6.1572], [2.0524, 2.0524, 4.1048], [0.0, 0.0, 8.2096], [0.0, 2.0524, 10.262], [2.0524, 0.0, 10.262], [2.0524, 2.0524, 8.2096], [0.0, 4.1048, 0.0], [0.0, 6.1572, 2.0524], [2.0524, 4.1048, 2.0524], [2.0524, 6.1572, 0.0], [0.0, 4.1048, 4.1048], [0.0, 6.1572, 6.1572], [2.0524, 4.1048, 6.1572], [2.0524, 6.1572, 4.1048], [0.0, 4.1048, 8.2096], [0.0, 6.1572, 10.262], [2.0524, 4.1048, 10.262], [2.0524, 6.1572, 8.2096], [0.0, 8.2096, 0.0], [0.0, 10.262, 2.0524], [2.0524, 8.2096, 2.0524], [2.0524, 10.262, 0.0], [0.0, 8.2096, 4.1048], [0.0, 10.262, 6.1572], [2.0524, 8.2096, 6.1572], [2.0524, 10.262, 4.1048], [0.0, 8.2096, 8.2096], [0.0, 10.262, 10.262], [2.0524, 8.2096, 10.262], [2.0524, 10.262, 8.2096], [4.1048, 0.0, 0.0], [4.1048, 2.0524, 2.0524], [6.1572, 0.0, 2.0524], [6.1572, 2.0524, 0.0], [4.1048, 0.0, 4.1048], [4.1048, 2.0524, 6.1572], [6.1572, 0.0, 6.1572], [6.1572, 2.0524, 4.1048], [4.1048, 0.0, 8.2096], [4.1048, 2.0524, 10.262], [6.1572, 0.0, 10.262], [6.1572, 2.0524, 8.2096], [4.1048, 4.1048, 0.0], [4.1048, 6.1572, 2.0524], [6.1572, 4.1048, 2.0524], [6.1572, 6.1572, 0.0], [4.1048, 4.1048, 4.1048], [4.1048, 6.1572, 6.1572], [6.1572, 4.1048, 6.1572], [6.1572, 6.1572, 4.1048], [4.1048, 4.1048, 8.2096], [4.1048, 6.1572, 10.262], [6.1572, 4.1048, 10.262], [6.1572, 6.1572, 8.2096], [4.1048, 8.2096, 0.0], [4.1048, 10.262, 2.0524], [6.1572, 8.2096, 2.0524], [6.1572, 10.262, 0.0], [4.1048, 8.2096, 4.1048], [4.1048, 10.262, 6.1572], [6.1572, 8.2096, 6.1572], [6.1572, 10.262, 4.1048], [4.1048, 8.2096, 8.2096], [4.1048, 10.262, 10.262], [6.1572, 8.2096, 10.262], [6.1572, 10.262, 8.2096], [8.2096, 0.0, 0.0], [8.2096, 2.0524, 2.0524], [10.262, 0.0, 2.0524], [10.262, 2.0524, 0.0], [8.2096, 0.0, 4.1048], [8.2096, 2.0524, 6.1572], [10.262, 0.0, 6.1572], [10.262, 2.0524, 4.1048], [8.2096, 0.0, 8.2096], [8.2096, 2.0524, 10.262], [10.262, 0.0, 10.262], [10.262, 2.0524, 8.2096], [8.2096, 4.1048, 0.0], [8.2096, 6.1572, 2.0524], [10.262, 4.1048, 2.0524], [10.262, 6.1572, 0.0], [8.2096, 4.1048, 4.1048], [8.2096, 6.1572, 6.1572], [10.262, 4.1048, 6.1572], [10.262, 6.1572, 4.1048], [8.2096, 4.1048, 8.2096], [8.2096, 6.1572, 10.262], [10.262, 4.1048, 10.262], [10.262, 6.1572, 8.2096], [8.2096, 8.2096, 0.0], [8.2096, 10.262, 2.0524], [10.262, 8.2096, 2.0524], [10.262, 10.262, 0.0], [8.2096, 8.2096, 4.1048], [8.2096, 10.262, 6.1572], [10.262, 8.2096, 6.1572], [10.262, 10.262, 4.1048], [8.2096, 8.2096, 8.2096], [8.2096, 10.262, 10.262], [10.262, 8.2096, 10.262], [10.262, 10.262, 8.2096]]}, "relaxed_by_dft_angstrom": {"symbols": ["Ag", "Ag", "Ag", "Ag", "Ag", "Ag", "Ag", "Ag", "Ag", "Ag", "Ag", "Ag", "Ag", "Ag", "Ag", "Ag", "Ag", "Ag", "Ag", "Ag", "Ag", "Ag", "Ag", "Ag", "Ag", "Ag", "Ag", "Ag", "Ag", "Ag", "Ag", "Ag", "Ag", "Ag", "Ag", "Ag", "Ag", "Ag", "Ag", "Ag", "Ag", "Ag", "Ag", "Ag", "Ag", "Ag", "Ag", "Ag", "Ag", "Ag", "Ag", "Ag", "Ag", "Ag", "Ag", "Ag", "Ag", "Ag", "Ag", "Ag", "Ag", "Ag", "Ag", "Ag", "Ag", "Ag", "Ag", "Ag", "Ag", "Ag", "Ag", "Ag", "Ag", "Ag", "Ag", "Ag", "Ag", "Ag", "Ag", "Ag", "Ag", "Ag", "Ag", "Ag", "Ag", "Ag", "Ag", "Ag", "Ag", "Ag", "Ag", "Ag", "Ag", "Ag", "Ag", "Ag", "Ag", "Ag", "Ag", "Ag", "Ag", "Ag", "Ag", "Ag", "Ag", "Ag", "Ag", "Ag"], "cell": [[12.3144, 0.0, 0.0], [0.0, 12.3144, 0.0], [0.0, 0.0, 12.3144]], "positions": [[0.0, 0.0, 0.0], [0.0, 2.0524, 2.0524], [2.0524, 0.0, 2.0524], [2.0524, 2.0524, 0.0], [0.0, 0.0, 4.1048], [0.0, 2.0524, 6.1572], [2.0524, 0.0, 6.1572], [2.0524, 2.0524, 4.1048], [0.0, 0.0, 8.2096], [0.0, 2.0524, 10.262], [2.0524, 0.0, 10.262], [2.0524, 2.0524, 8.2096], [0.0, 4.1048, 0.0], [0.0, 6.1572, 2.0524], [2.0524, 4.1048, 2.0524], [2.0524, 6.1572, 0.0], [0.0, 4.1048, 4.1048], [0.0, 6.1572, 6.1572], [2.0524, 4.1048, 6.1572], [2.0524, 6.1572, 4.1048], [0.0, 4.1048, 8.2096], [0.0, 6.1572, 10.262], [2.0524, 4.1048, 10.262], [2.0524, 6.1572, 8.2096], [0.0, 8.2096, 0.0], [0.0, 10.262, 2.0524], [2.0524, 8.2096, 2.0524], [2.0524, 10.262, 0.0], [0.0, 8.2096, 4.1048], [0.0, 10.262, 6.1572], [2.0524, 8.2096, 6.1572], [2.0524, 10.262, 4.1048], [0.0, 8.2096, 8.2096], [0.0, 10.262, 10.262], [2.0524, 8.2096, 10.262], [2.0524, 10.262, 8.2096], [4.1048, 0.0, 0.0], [4.1048, 2.0524, 2.0524], [6.1572, 0.0, 2.0524], [6.1572, 2.0524, 0.0], [4.1048, 0.0, 4.1048], [4.1048, 2.0524, 6.1572], [6.1572, 0.0, 6.1572], [6.1572, 2.0524, 4.1048], [4.1048, 0.0, 8.2096], [4.1048, 2.0524, 10.262], [6.1572, 0.0, 10.262], [6.1572, 2.0524, 8.2096], [4.1048, 4.1048, 0.0], [4.1048, 6.1572, 2.0524], [6.1572, 4.1048, 2.0524], [6.1572, 6.1572, 0.0], [4.1048, 4.1048, 4.1048], [4.1048, 6.1572, 6.1572], [6.1572, 4.1048, 6.1572], [6.1572, 6.1572, 4.1048], [4.1048, 4.1048, 8.2096], [4.1048, 6.1572, 10.262], [6.1572, 4.1048, 10.262], [6.1572, 6.1572, 8.2096], [4.1048, 8.2096, 0.0], [4.1048, 10.262, 2.0524], [6.1572, 8.2096, 2.0524], [6.1572, 10.262, 0.0], [4.1048, 8.2096, 4.1048], [4.1048, 10.262, 6.1572], [6.1572, 8.2096, 6.1572], [6.1572, 10.262, 4.1048], [4.1048, 8.2096, 8.2096], [4.1048, 10.262, 10.262], [6.1572, 8.2096, 10.262], [6.1572, 10.262, 8.2096], [8.2096, 0.0, 0.0], [8.2096, 2.0524, 2.0524], [10.262, 0.0, 2.0524], [10.262, 2.0524, 0.0], [8.2096, 0.0, 4.1048], [8.2096, 2.0524, 6.1572], [10.262, 0.0, 6.1572], [10.262, 2.0524, 4.1048], [8.2096, 0.0, 8.2096], [8.2096, 2.0524, 10.262], [10.262, 0.0, 10.262], [10.262, 2.0524, 8.2096], [8.2096, 4.1048, 0.0], [8.2096, 6.1572, 2.0524], [10.262, 4.1048, 2.0524], [10.262, 6.1572, 0.0], [8.2096, 4.1048, 4.1048], [8.2096, 6.1572, 6.1572], [10.262, 4.1048, 6.1572], [10.262, 6.1572, 4.1048], [8.2096, 4.1048, 8.2096], [8.2096, 6.1572, 10.262], [10.262, 4.1048, 10.262], [10.262, 6.1572, 8.2096], [8.2096, 8.2096, 0.0], [8.2096, 10.262, 2.0524], [10.262, 8.2096, 2.0524], [10.262, 10.262, 0.0], [8.2096, 8.2096, 4.1048], [8.2096, 10.262, 6.1572], [10.262, 8.2096, 6.1572], [10.262, 10.262, 4.1048], [8.2096, 8.2096, 8.2096], [8.2096, 10.262, 10.262], [10.262, 8.2096, 10.262], [10.262, 10.262, 8.2096]]}}, {"cell": "grain with one V", "site": "in place of one Ag, 12 neighbours at 2.89 Å and the next at 4.10, +2.8 µB", "energy_from_the_grain_eV": 0.0, "dft_version": "0.2.0", "k_mesh": [6, 6, 6], "energy_eV": -816537.5567793741, "stress_GPa": [[0.0728, -0.0, -0.0], [-0.0, 0.0728, -0.0], [-0.0, -0.0, 0.0728]], "total_site_moment_bohr_magnetons": 3.08, "start_made_by": "relaxation in the learned potential PET-OMat", "start_angstrom": {"symbols": ["V", "Ag", "Ag", "Ag", "Ag", "Ag", "Ag", "Ag", "Ag", "Ag", "Ag", "Ag", "Ag", "Ag", "Ag", "Ag", "Ag", "Ag", "Ag", "Ag", "Ag", "Ag", "Ag", "Ag", "Ag", "Ag", "Ag", "Ag", "Ag", "Ag", "Ag", "Ag", "Ag", "Ag", "Ag", "Ag", "Ag", "Ag", "Ag", "Ag", "Ag", "Ag", "Ag", "Ag", "Ag", "Ag", "Ag", "Ag", "Ag", "Ag", "Ag", "Ag", "Ag", "Ag", "Ag", "Ag", "Ag", "Ag", "Ag", "Ag", "Ag", "Ag", "Ag", "Ag", "Ag", "Ag", "Ag", "Ag", "Ag", "Ag", "Ag", "Ag", "Ag", "Ag", "Ag", "Ag", "Ag", "Ag", "Ag", "Ag", "Ag", "Ag", "Ag", "Ag", "Ag", "Ag", "Ag", "Ag", "Ag", "Ag", "Ag", "Ag", "Ag", "Ag", "Ag", "Ag", "Ag", "Ag", "Ag", "Ag", "Ag", "Ag", "Ag", "Ag", "Ag", "Ag", "Ag", "Ag"], "cell": [[12.3144, 0.0, 0.0], [0.0, 12.3144, 0.0], [0.0, 0.0, 12.3144]], "positions": [[0.001142, 0.002503, 0.005775], [0.001142, 2.040894, 2.044166], [2.039532, 0.002503, 2.044166], [2.039532, 2.040894, 0.005775], [0.001142, 0.002503, 4.109023], [0.001142, 2.052974, 6.162975], [2.051612, 0.002503, 6.162975], [2.052417, 2.053778, 4.109343], [0.001142, 0.002503, 8.216927], [0.001142, 2.040894, 10.281784], [2.039532, 0.002503, 10.281784], [2.052417, 2.053778, 8.216607], [0.001142, 4.105751, 0.005775], [0.001142, 6.159703, 2.056246], [2.052417, 4.106071, 2.05705], [2.051612, 6.159703, 0.005775], [0.001142, 4.104964, 4.108236], [0.001142, 6.159703, 6.162975], [2.052083, 4.106431, 6.162975], [2.052083, 6.159703, 4.109703], [0.001142, 4.104964, 8.217714], [0.001142, 6.159703, 10.269704], [2.052417, 4.106071, 10.2689], [2.052083, 6.159703, 8.216247], [0.001142, 8.213655, 0.005775], [0.001142, 10.278512, 2.044166], [2.052417, 8.213335, 2.05705], [2.039532, 10.278512, 0.005775], [0.001142, 8.214442, 4.108236], [0.001142, 10.266432, 6.162975], [2.052083, 8.212975, 6.162975], [2.052417, 10.265628, 4.109343], [0.001142, 8.214442, 8.217714], [0.001142, 10.278512, 10.281784], [2.052417, 8.213335, 10.2689], [2.052417, 10.265628, 8.216607], [4.10439, 0.002503, 0.005775], [4.104709, 2.053778, 2.05705], [6.158342, 0.002503, 2.056246], [6.158342, 2.052974, 0.005775], [4.103602, 0.002503, 4.108236], [4.10507, 2.053444, 6.162975], [6.158342, 0.002503, 6.162975], [6.158342, 2.053444, 4.109703], [4.103602, 0.002503, 8.217714], [4.104709, 2.053778, 10.2689], [6.158342, 0.002503, 10.269704], [6.158342, 2.053444, 8.216247], [4.103602, 4.104964, 0.005775], [4.10507, 6.159703, 2.056716], [6.158342, 4.106431, 2.056716], [6.158342, 6.159703, 0.005775], [4.104729, 4.10609, 4.109362], [4.104773, 6.159703, 6.162975], [6.158342, 4.106134, 6.162975], [6.158342, 6.159703, 4.109406], [4.104729, 4.10609, 8.216588], [4.10507, 6.159703, 10.269234], [6.158342, 4.106431, 10.269234], [6.158342, 6.159703, 8.216544], [4.103602, 8.214442, 0.005775], [4.104709, 10.265628, 2.05705], [6.158342, 8.212975, 2.056716], [6.158342, 10.266432, 0.005775], [4.104729, 8.213316, 4.109362], [4.10507, 10.265962, 6.162975], [6.158342, 8.213272, 6.162975], [6.158342, 10.265962, 4.109703], [4.104729, 8.213316, 8.216588], [4.104709, 10.265628, 10.2689], [6.158342, 8.212975, 10.269234], [6.158342, 10.265962, 8.216247], [8.212293, 0.002503, 0.005775], [8.211974, 2.053778, 2.05705], [10.277151, 0.002503, 2.044166], [10.277151, 2.040894, 0.005775], [8.213081, 0.002503, 4.108236], [8.211613, 2.053444, 6.162975], [10.265071, 0.002503, 6.162975], [10.264266, 2.053778, 4.109343], [8.213081, 0.002503, 8.217714], [8.211974, 2.053778, 10.2689], [10.277151, 0.002503, 10.281784], [10.264266, 2.053778, 8.216607], [8.213081, 4.104964, 0.005775], [8.211613, 6.159703, 2.056716], [10.264266, 4.106071, 2.05705], [10.265071, 6.159703, 0.005775], [8.211954, 4.10609, 4.109362], [8.21191, 6.159703, 6.162975], [10.2646, 4.106431, 6.162975], [10.2646, 6.159703, 4.109703], [8.211954, 4.10609, 8.216588], [8.211613, 6.159703, 10.269234], [10.264266, 4.106071, 10.2689], [10.2646, 6.159703, 8.216247], [8.213081, 8.214442, 0.005775], [8.211974, 10.265628, 2.05705], [10.264266, 8.213335, 2.05705], [10.277151, 10.278512, 0.005775], [8.211954, 8.213316, 4.109362], [8.211613, 10.265962, 6.162975], [10.2646, 8.212975, 6.162975], [10.264266, 10.265628, 4.109343], [8.211954, 8.213316, 8.216588], [8.211974, 10.265628, 10.2689], [10.264266, 8.213335, 10.2689], [10.264266, 10.265628, 8.216607]]}, "relaxed_by_dft_angstrom": {"symbols": ["V", "Ag", "Ag", "Ag", "Ag", "Ag", "Ag", "Ag", "Ag", "Ag", "Ag", "Ag", "Ag", "Ag", "Ag", "Ag", "Ag", "Ag", "Ag", "Ag", "Ag", "Ag", "Ag", "Ag", "Ag", "Ag", "Ag", "Ag", "Ag", "Ag", "Ag", "Ag", "Ag", "Ag", "Ag", "Ag", "Ag", "Ag", "Ag", "Ag", "Ag", "Ag", "Ag", "Ag", "Ag", "Ag", "Ag", "Ag", "Ag", "Ag", "Ag", "Ag", "Ag", "Ag", "Ag", "Ag", "Ag", "Ag", "Ag", "Ag", "Ag", "Ag", "Ag", "Ag", "Ag", "Ag", "Ag", "Ag", "Ag", "Ag", "Ag", "Ag", "Ag", "Ag", "Ag", "Ag", "Ag", "Ag", "Ag", "Ag", "Ag", "Ag", "Ag", "Ag", "Ag", "Ag", "Ag", "Ag", "Ag", "Ag", "Ag", "Ag", "Ag", "Ag", "Ag", "Ag", "Ag", "Ag", "Ag", "Ag", "Ag", "Ag", "Ag", "Ag", "Ag", "Ag", "Ag", "Ag"], "cell": [[12.3144, 0.0, 0.0], [0.0, 12.3144, 0.0], [0.0, 0.0, 12.3144]], "positions": [[0.001142, 0.002503, 0.005775], [0.001142, 2.047808, 2.05108], [2.046446, 0.002503, 2.05108], [2.046446, 2.047808, 0.005775], [0.001142, 0.002503, 4.107073], [0.001142, 2.053601, 6.162975], [2.052239, 0.002503, 6.162975], [2.052793, 2.054155, 4.109231], [0.001142, 0.002503, 8.218877], [0.001142, 2.047808, 10.27487], [2.046446, 0.002503, 10.27487], [2.052793, 2.054155, 8.216719], [0.001142, 4.103801, 0.005775], [0.001142, 6.159703, 2.056873], [2.052793, 4.105959, 2.057427], [2.052239, 6.159703, 0.005775], [0.001142, 4.107431, 4.110703], [0.001142, 6.159703, 6.162975], [2.053027, 4.106768, 6.162975], [2.053027, 6.159703, 4.11004], [0.001142, 4.107431, 8.215247], [0.001142, 6.159703, 10.269077], [2.052793, 4.105959, 10.268523], [2.053027, 6.159703, 8.21591], [0.001142, 8.215605, 0.005775], [0.001142, 10.271598, 2.05108], [2.052793, 8.213447, 2.057427], [2.046446, 10.271598, 0.005775], [0.001142, 8.211975, 4.110703], [0.001142, 10.265805, 6.162975], [2.053027, 8.212638, 6.162975], [2.052793, 10.265251, 4.109231], [0.001142, 8.211975, 8.215247], [0.001142, 10.271598, 10.27487], [2.052793, 8.213447, 10.268523], [2.052793, 10.265251, 8.216719], [4.102439, 0.002503, 0.005775], [4.104597, 2.054155, 2.057427], [6.158342, 0.002503, 2.056873], [6.158342, 2.053601, 0.005775], [4.10607, 0.002503, 4.110703], [4.105407, 2.054388, 6.162975], [6.158342, 0.002503, 6.162975], [6.158342, 2.054388, 4.11004], [4.10607, 0.002503, 8.215247], [4.104597, 2.054155, 10.268523], [6.158342, 0.002503, 10.269077], [6.158342, 2.054388, 8.21591], [4.10607, 4.107431, 0.005775], [4.105407, 6.159703, 2.05766], [6.158342, 4.106768, 2.05766], [6.158342, 6.159703, 0.005775], [4.10573, 4.107092, 4.110364], [4.10526, 6.159703, 6.162975], [6.158342, 4.106621, 6.162975], [6.158342, 6.159703, 4.109893], [4.10573, 4.107092, 8.215586], [4.105407, 6.159703, 10.26829], [6.158342, 4.106768, 10.26829], [6.158342, 6.159703, 8.216057], [4.10607, 8.211975, 0.005775], [4.104597, 10.265251, 2.057427], [6.158342, 8.212638, 2.05766], [6.158342, 10.265805, 0.005775], [4.10573, 8.212314, 4.110364], [4.105407, 10.265018, 6.162975], [6.158342, 8.212785, 6.162975], [6.158342, 10.265018, 4.11004], [4.10573, 8.212314, 8.215586], [4.104597, 10.265251, 10.268523], [6.158342, 8.212638, 10.26829], [6.158342, 10.265018, 8.21591], [8.214244, 0.002503, 0.005775], [8.212086, 2.054155, 2.057427], [10.270237, 0.002503, 2.05108], [10.270237, 2.047808, 0.005775], [8.210614, 0.002503, 4.110703], [8.211277, 2.054388, 6.162975], [10.264444, 0.002503, 6.162975], [10.26389, 2.054155, 4.109231], [8.210614, 0.002503, 8.215247], [8.212086, 2.054155, 10.268523], [10.270237, 0.002503, 10.27487], [10.26389, 2.054155, 8.216719], [8.210614, 4.107431, 0.005775], [8.211277, 6.159703, 2.05766], [10.26389, 4.105959, 2.057427], [10.264444, 6.159703, 0.005775], [8.210953, 4.107092, 4.110364], [8.211423, 6.159703, 6.162975], [10.263657, 4.106768, 6.162975], [10.263657, 6.159703, 4.11004], [8.210953, 4.107092, 8.215586], [8.211277, 6.159703, 10.26829], [10.26389, 4.105959, 10.268523], [10.263657, 6.159703, 8.21591], [8.210614, 8.211975, 0.005775], [8.212086, 10.265251, 2.057427], [10.26389, 8.213447, 2.057427], [10.270237, 10.271598, 0.005775], [8.210953, 8.212314, 4.110364], [8.211277, 10.265018, 6.162975], [10.263657, 8.212638, 6.162975], [10.26389, 10.265251, 4.109231], [8.210953, 8.212314, 8.215586], [8.212086, 10.265251, 10.268523], [10.26389, 8.213447, 10.268523], [10.26389, 10.265251, 8.216719]]}}, {"cell": "clean Σ5(210) tilt boundary", "dft_version": "0.2.0", "k_mesh": [4, 4, 2], "energy_eV": -669141.2362920506, "stress_GPa": [[1.3057, 0.0132, -0.051], [0.0132, 1.2014, -0.0034], [-0.051, -0.0034, -0.1308]], "total_site_moment_bohr_magnetons": 0.0, "start_made_by": "relaxation in the learned potential PET-OMat", "start_angstrom": {"symbols": ["Ag", "Ag", "Ag", "Ag", "Ag", "Ag", "Ag", "Ag", "Ag", "Ag", "Ag", "Ag", "Ag", "Ag", "Ag", "Ag", "Ag", "Ag", "Ag", "Ag", "Ag", "Ag", "Ag", "Ag", "Ag", "Ag", "Ag", "Ag", "Ag", "Ag", "Ag", "Ag", "Ag", "Ag", "Ag", "Ag", "Ag", "Ag", "Ag", "Ag", "Ag", "Ag", "Ag", "Ag", "Ag", "Ag", "Ag", "Ag", "Ag", "Ag", "Ag", "Ag", "Ag", "Ag", "Ag", "Ag", "Ag", "Ag", "Ag", "Ag", "Ag", "Ag", "Ag", "Ag", "Ag", "Ag", "Ag", "Ag", "Ag", "Ag", "Ag", "Ag", "Ag", "Ag", "Ag", "Ag", "Ag", "Ag", "Ag", "Ag", "Ag", "Ag", "Ag", "Ag", "Ag", "Ag", "Ag", "Ag"], "cell": [[8.2096, 0.0, 0.0], [0.0, 9.178612, 0.0], [-2.086607, -0.99435, 21.018016]], "positions": [[4.089024, 8.256293, 16.627989], [6.142003, 0.903099, 17.234686], [4.088238, 2.681106, 18.264628], [4.086568, -0.025591, 19.234458], [6.138613, 1.785437, 20.091038], [6.138216, -0.969937, 21.029287], [2.067226, 1.858345, 0.949521], [4.119271, 3.669373, 1.806101], [4.117601, 0.962676, 2.775931], [2.063837, 2.740683, 3.805873], [2.064415, -0.023205, 4.41257], [4.09485, 1.889257, 15.314004], [6.152598, 3.696164, 14.006377], [2.047159, 0.931087, 13.394127], [4.10083, 2.707846, 12.372194], [4.102263, 0.012988, 11.399989], [2.05052, 1.821891, 10.520279], [4.103576, 3.630794, 9.64057], [4.10501, 0.935936, 8.668365], [6.158681, 2.712695, 7.646432], [2.053241, -0.052382, 7.034182], [4.11099, 1.754525, 5.726555], [6.141424, 3.666987, 16.627989], [-0.015197, 5.492405, 17.234686], [6.140638, 7.270412, 18.264628], [6.138968, 4.563715, 19.234458], [-0.018587, 6.374743, 20.091038], [-0.018984, 3.619369, 21.029287], [4.119626, 6.447651, 0.949521], [6.171671, 8.258678, 1.806101], [6.170001, 5.551982, 2.775931], [4.116237, 7.329989, 3.805873], [4.116815, 4.566101, 4.41257], [6.14725, 6.478562, 15.314004], [-0.004602, 8.28547, 14.006377], [4.099559, 5.520393, 13.394127], [6.15323, 7.297152, 12.372194], [6.154663, 4.602294, 11.399989], [4.10292, 6.411197, 10.520279], [6.155976, 8.2201, 9.64057], [6.15741, 5.525242, 8.668365], [0.001481, 7.302001, 7.646432], [4.105641, 4.536924, 7.034182], [6.16339, 6.343831, 5.726555], [-0.015776, 8.256293, 16.627989], [2.037203, 0.903099, 17.234686], [-0.016562, 2.681106, 18.264628], [-0.018232, -0.025591, 19.234458], [2.033813, 1.785437, 20.091038], [2.033416, -0.969937, 21.029287], [6.172026, 1.858345, 0.949521], [0.014471, 3.669373, 1.806101], [0.012801, 0.962676, 2.775931], [6.168637, 2.740683, 3.805873], [6.169215, -0.023205, 4.41257], [-0.00995, 1.889257, 15.314004], [2.047798, 3.696164, 14.006377], [6.151959, 0.931087, 13.394127], [-0.00397, 2.707846, 12.372194], [-0.002537, 0.012988, 11.399989], [6.15532, 1.821891, 10.520279], [-0.001224, 3.630794, 9.64057], [0.00021, 0.935936, 8.668365], [2.053881, 2.712695, 7.646432], [6.158041, -0.052382, 7.034182], [0.00619, 1.754525, 5.726555], [2.036624, 3.666987, 16.627989], [4.089603, 5.492405, 17.234686], [2.035838, 7.270412, 18.264628], [2.034168, 4.563715, 19.234458], [4.086213, 6.374743, 20.091038], [4.085816, 3.619369, 21.029287], [0.014826, 6.447651, 0.949521], [2.066871, 8.258678, 1.806101], [2.065201, 5.551982, 2.775931], [0.011437, 7.329989, 3.805873], [0.012015, 4.566101, 4.41257], [2.04245, 6.478562, 15.314004], [4.100198, 8.28547, 14.006377], [-0.005241, 5.520393, 13.394127], [2.04843, 7.297152, 12.372194], [2.049863, 4.602294, 11.399989], [-0.00188, 6.411197, 10.520279], [2.051176, 8.2201, 9.64057], [2.05261, 5.525242, 8.668365], [4.106281, 7.302001, 7.646432], [0.000841, 4.536924, 7.034182], [2.05859, 6.343831, 5.726555]]}, "relaxed_by_dft_angstrom": {"symbols": ["Ag", "Ag", "Ag", "Ag", "Ag", "Ag", "Ag", "Ag", "Ag", "Ag", "Ag", "Ag", "Ag", "Ag", "Ag", "Ag", "Ag", "Ag", "Ag", "Ag", "Ag", "Ag", "Ag", "Ag", "Ag", "Ag", "Ag", "Ag", "Ag", "Ag", "Ag", "Ag", "Ag", "Ag", "Ag", "Ag", "Ag", "Ag", "Ag", "Ag", "Ag", "Ag", "Ag", "Ag", "Ag", "Ag", "Ag", "Ag", "Ag", "Ag", "Ag", "Ag", "Ag", "Ag", "Ag", "Ag", "Ag", "Ag", "Ag", "Ag", "Ag", "Ag", "Ag", "Ag", "Ag", "Ag", "Ag", "Ag", "Ag", "Ag", "Ag", "Ag", "Ag", "Ag", "Ag", "Ag", "Ag", "Ag", "Ag", "Ag", "Ag", "Ag", "Ag", "Ag", "Ag", "Ag", "Ag", "Ag"], "cell": [[8.2096, 0.0, 0.0], [0.0, 9.178612, 0.0], [-2.086607, -0.99435, 21.018016]], "positions": [[4.089024, 8.256293, 16.627989], [6.142003, 0.903099, 17.234686], [4.088238, 2.681106, 18.264628], [4.086568, -0.025591, 19.234458], [6.138613, 1.785437, 20.091038], [6.138216, -0.969937, 21.029287], [2.067226, 1.858345, 0.949521], [4.119271, 3.669373, 1.806101], [4.117601, 0.962676, 2.775931], [2.063837, 2.740683, 3.805873], [2.064415, -0.023205, 4.41257], [4.09485, 1.889257, 15.314004], [6.152598, 3.696164, 14.006377], [2.047159, 0.931087, 13.394127], [4.10083, 2.707846, 12.372194], [4.102263, 0.012988, 11.399989], [2.05052, 1.821891, 10.520279], [4.103576, 3.630794, 9.64057], [4.10501, 0.935936, 8.668365], [6.158681, 2.712695, 7.646432], [2.053241, -0.052382, 7.034182], [4.11099, 1.754525, 5.726555], [6.141424, 3.666987, 16.627989], [-0.015197, 5.492405, 17.234686], [6.140638, 7.270412, 18.264628], [6.138968, 4.563715, 19.234458], [-0.018587, 6.374743, 20.091038], [-0.018984, 3.619369, 21.029287], [4.119626, 6.447651, 0.949521], [6.171671, 8.258679, 1.806101], [6.170001, 5.551982, 2.775931], [4.116237, 7.329989, 3.805873], [4.116815, 4.566101, 4.41257], [6.14725, 6.478563, 15.314004], [-0.004602, 8.28547, 14.006377], [4.099559, 5.520393, 13.394127], [6.15323, 7.297152, 12.372194], [6.154663, 4.602294, 11.399989], [4.10292, 6.411197, 10.520279], [6.155976, 8.2201, 9.64057], [6.15741, 5.525242, 8.668365], [0.001481, 7.302001, 7.646432], [4.105641, 4.536924, 7.034182], [6.16339, 6.343831, 5.726555], [-0.015776, 8.256293, 16.627989], [2.037203, 0.903099, 17.234686], [-0.016562, 2.681106, 18.264628], [-0.018232, -0.025591, 19.234458], [2.033813, 1.785437, 20.091038], [2.033416, -0.969937, 21.029287], [6.172026, 1.858345, 0.949521], [0.014471, 3.669373, 1.806101], [0.012801, 0.962676, 2.775931], [6.168637, 2.740683, 3.805873], [6.169215, -0.023205, 4.41257], [-0.00995, 1.889257, 15.314004], [2.047798, 3.696164, 14.006377], [6.151959, 0.931087, 13.394127], [-0.00397, 2.707846, 12.372194], [-0.002537, 0.012988, 11.399989], [6.15532, 1.821891, 10.520279], [-0.001224, 3.630794, 9.64057], [0.00021, 0.935936, 8.668365], [2.053881, 2.712695, 7.646432], [6.158041, -0.052382, 7.034182], [0.00619, 1.754525, 5.726555], [2.036624, 3.666987, 16.627989], [4.089603, 5.492405, 17.234686], [2.035838, 7.270412, 18.264628], [2.034168, 4.563715, 19.234458], [4.086213, 6.374743, 20.091038], [4.085816, 3.619369, 21.029287], [0.014826, 6.447651, 0.949521], [2.066871, 8.258679, 1.806101], [2.065201, 5.551982, 2.775931], [0.011437, 7.329989, 3.805873], [0.012015, 4.566101, 4.41257], [2.04245, 6.478563, 15.314004], [4.100198, 8.28547, 14.006377], [-0.005241, 5.520393, 13.394127], [2.04843, 7.297152, 12.372194], [2.049863, 4.602294, 11.399989], [-0.00188, 6.411197, 10.520279], [2.051176, 8.2201, 9.64057], [2.05261, 5.525242, 8.668365], [4.106281, 7.302001, 7.646432], [0.000841, 4.536924, 7.034182], [2.05859, 6.343831, 5.726555]]}}, {"cell": "Σ5(210) tilt boundary with one V", "site": "in place of one Ag, 0.0 Å from site 6, 12 neighbours at 2.76–2.99 Å and the next at 4.05, +2.7 µB", "energy_from_the_grain_eV": -0.023, "dft_version": "0.2.0", "k_mesh": [4, 4, 2], "energy_eV": -664453.3120587987, "stress_GPa": [[1.3582, 0.0069, -0.0403], [0.0069, 1.2796, 0.0342], [-0.0403, 0.0342, -0.0231]], "total_site_moment_bohr_magnetons": 2.88, "start_made_by": "relaxation in the learned potential PET-OMat", "start_angstrom": {"symbols": ["Ag", "Ag", "Ag", "Ag", "Ag", "Ag", "Ag", "Ag", "Ag", "Ag", "Ag", "Ag", "Ag", "Ag", "Ag", "Ag", "Ag", "Ag", "Ag", "Ag", "Ag", "Ag", "Ag", "Ag", "Ag", "Ag", "Ag", "Ag", "Ag", "Ag", "Ag", "Ag", "Ag", "Ag", "Ag", "Ag", "Ag", "Ag", "Ag", "Ag", "Ag", "Ag", "Ag", "Ag", "Ag", "Ag", "Ag", "Ag", "Ag", "Ag", "Ag", "Ag", "Ag", "Ag", "Ag", "Ag", "Ag", "Ag", "Ag", "Ag", "Ag", "Ag", "Ag", "Ag", "Ag", "Ag", "Ag", "Ag", "Ag", "Ag", "Ag", "Ag", "Ag", "V", "Ag", "Ag", "Ag", "Ag", "Ag", "Ag", "Ag", "Ag", "Ag", "Ag", "Ag", "Ag", "Ag", "Ag"], "cell": [[8.2096, 0.0, 0.0], [0.0, 9.178612, 0.0], [-2.086607, -0.99435, 21.018016]], "positions": [[4.086395, 8.248178, 16.640239], [6.141465, 0.893985, 17.246868], [4.086498, 2.670849, 18.276079], [4.085866, -0.037419, 19.246535], [6.137105, 1.77527, 20.101478], [6.150587, -0.98499, 21.050221], [2.065782, 1.839639, 0.964709], [4.118534, 3.665207, 1.814275], [4.104381, 0.947491, 2.774769], [2.063316, 2.742801, 3.810127], [2.064998, -0.029534, 4.404102], [4.095691, 1.886877, 15.326465], [6.153462, 3.704981, 14.016194], [2.047837, 0.941322, 13.400317], [4.102989, 2.716897, 12.379543], [4.103292, 0.021765, 11.406429], [2.052314, 1.83272, 10.525081], [4.104269, 3.640933, 9.643057], [4.105058, 0.945079, 8.672716], [6.158896, 2.723594, 7.655702], [2.053921, -0.036781, 7.037042], [4.115712, 1.76763, 5.726705], [6.138115, 3.659936, 16.63881], [-0.017322, 5.483988, 17.24691], [6.139472, 7.262507, 18.275859], [6.138768, 4.553647, 19.246441], [-0.019639, 6.370276, 20.114061], [-0.020072, 3.608415, 21.039341], [4.10268, 6.454227, 0.958579], [6.169699, 8.254652, 1.806867], [6.170277, 5.551703, 2.778499], [4.100489, 7.343372, 3.771015], [4.11366, 4.57886, 4.414368], [6.146846, 6.47875, 15.324731], [-0.002702, 8.294408, 14.012698], [4.101897, 5.530957, 13.402129], [6.154063, 7.306944, 12.379679], [6.155387, 4.611363, 11.407561], [4.105199, 6.420408, 10.525728], [6.157625, 8.230868, 9.644684], [6.157836, 5.53465, 8.671755], [0.00196, 7.312516, 7.652673], [4.105165, 4.549041, 7.035363], [6.163701, 6.363032, 5.718682], [-0.017413, 8.248781, 16.636344], [2.033335, 0.894704, 17.245208], [-0.018006, 2.674081, 18.276545], [-0.019606, -0.034756, 19.244296], [2.033288, 1.774546, 20.100147], [2.018105, -0.984477, 21.050965], [6.170455, 1.85218, 0.958165], [0.013019, 3.665782, 1.814992], [0.025041, 0.947558, 2.774719], [6.168805, 2.745888, 3.803465], [6.168838, -0.019735, 4.412831], [-0.010867, 1.891343, 15.322111], [2.051356, 3.705766, 14.015268], [6.154447, 0.940722, 13.39771], [-0.002178, 2.718765, 12.378418], [-0.000186, 0.02301, 11.404358], [6.156422, 1.831322, 10.525371], [0.001022, 3.641674, 9.644036], [0.001462, 0.94618, 8.670935], [2.054294, 2.722402, 7.644644], [6.15791, -0.040768, 7.035775], [0.003166, 1.768632, 5.726385], [2.034842, 3.660049, 16.63831], [4.086685, 5.485545, 17.249432], [2.03376, 7.262982, 18.277082], [2.032287, 4.553415, 19.245332], [4.085599, 6.364073, 20.09827], [4.084262, 3.611968, 21.039782], [0.029136, 6.454218, 0.958614], [2.065835, 8.259643, 1.808429], [2.065271, 5.571382, 2.772411], [0.027642, 7.343457, 3.770979], [0.015354, 4.579282, 4.414442], [2.0417, 6.477158, 15.324379], [4.101743, 8.29677, 14.017386], [-0.004327, 5.529667, 13.400788], [2.051403, 7.305651, 12.380014], [2.052212, 4.611748, 11.405272], [-0.000574, 6.420573, 10.526926], [2.052223, 8.229206, 9.646639], [2.053007, 5.535312, 8.669719], [4.106102, 7.312535, 7.653195], [0.000889, 4.548485, 7.035177], [2.058992, 6.363559, 5.729508]]}, "relaxed_by_dft_angstrom": {"symbols": ["Ag", "Ag", "Ag", "Ag", "Ag", "Ag", "Ag", "Ag", "Ag", "Ag", "Ag", "Ag", "Ag", "Ag", "Ag", "Ag", "Ag", "Ag", "Ag", "Ag", "Ag", "Ag", "Ag", "Ag", "Ag", "Ag", "Ag", "Ag", "Ag", "Ag", "Ag", "Ag", "Ag", "Ag", "Ag", "Ag", "Ag", "Ag", "Ag", "Ag", "Ag", "Ag", "Ag", "Ag", "Ag", "Ag", "Ag", "Ag", "Ag", "Ag", "Ag", "Ag", "Ag", "Ag", "Ag", "Ag", "Ag", "Ag", "Ag", "Ag", "Ag", "Ag", "Ag", "Ag", "Ag", "Ag", "Ag", "Ag", "Ag", "Ag", "Ag", "Ag", "Ag", "V", "Ag", "Ag", "Ag", "Ag", "Ag", "Ag", "Ag", "Ag", "Ag", "Ag", "Ag", "Ag", "Ag", "Ag"], "cell": [[8.2096, 0.0, 0.0], [0.0, 9.178612, 0.0], [-2.086607, -0.99435, 21.018016]], "positions": [[4.087793, 8.237927, 16.63265], [6.142599, 0.884031, 17.231473], [4.085919, 2.667173, 18.266881], [4.085632, -0.032648, 19.237187], [6.138794, 1.777064, 20.096086], [6.144192, -0.978259, 21.042338], [2.066198, 1.851775, 0.960978], [4.120768, 3.668415, 1.812903], [4.112438, 0.958234, 2.782208], [2.065088, 2.748837, 3.816126], [2.064529, -0.012496, 4.425219], [4.09423, 1.874235, 15.32262], [6.15514, 3.699626, 14.019433], [2.048728, 0.935975, 13.406148], [4.102603, 2.717293, 12.381217], [4.103124, 0.022966, 11.406443], [2.051665, 1.831394, 10.525759], [4.101922, 3.640654, 9.646664], [4.106414, 0.947959, 8.674737], [6.15828, 2.730553, 7.650134], [2.053328, -0.033583, 7.047563], [4.115892, 1.778584, 5.733602], [6.141689, 3.647929, 16.634306], [-0.017113, 5.473477, 17.22948], [6.13831, 7.257864, 18.269162], [6.138158, 4.55481, 19.240615], [-0.019108, 6.372994, 20.103691], [-0.020447, 3.61905, 21.035892], [4.11282, 6.452232, 0.956811], [6.170751, 8.258347, 1.808767], [6.170149, 5.556447, 2.784791], [4.103925, 7.34679, 3.794415], [4.11165, 4.583232, 4.419009], [6.14707, 6.464206, 15.321561], [-0.002038, 8.290982, 14.014926], [4.102479, 5.523788, 13.411407], [6.154369, 7.304767, 12.381698], [6.155079, 4.609794, 11.406934], [4.104575, 6.419337, 10.530278], [6.156856, 8.22986, 9.649189], [6.157804, 5.533647, 8.675707], [0.000149, 7.318973, 7.650042], [4.106991, 4.554127, 7.035174], [6.163821, 6.36888, 5.727911], [-0.018703, 8.238688, 16.63109], [2.03254, 0.883128, 17.227777], [-0.017382, 2.668523, 18.27244], [-0.018503, -0.037561, 19.2415], [2.031756, 1.776898, 20.094047], [2.025417, -0.978224, 21.041429], [6.170615, 1.854875, 0.956608], [0.010504, 3.668186, 1.814085], [0.018347, 0.958309, 2.781822], [6.169022, 2.755427, 3.821883], [6.170112, -0.018335, 4.419578], [-0.010913, 1.876746, 15.318207], [2.049191, 3.701766, 14.015633], [6.154356, 0.93486, 13.403731], [-0.002344, 2.718448, 12.37758], [-0.001752, 0.022617, 11.404299], [6.156413, 1.831728, 10.526255], [0.002621, 3.641318, 9.645523], [-0.000797, 0.947967, 8.673794], [2.053726, 2.729478, 7.635926], [6.157529, -0.03539, 7.037039], [0.00234, 1.778115, 5.732867], [2.032343, 3.648318, 16.631204], [4.087729, 5.472444, 17.228904], [2.034704, 7.258344, 18.267332], [2.03348, 4.554683, 19.239602], [4.084819, 6.367353, 20.091561], [4.08453, 3.610184, 21.03323], [0.018724, 6.451852, 0.956253], [2.065599, 8.265639, 1.816226], [2.065195, 5.558429, 2.772789], [0.025741, 7.346708, 3.795077], [0.018129, 4.583004, 4.419693], [2.041421, 6.464406, 15.320845], [4.101767, 8.292049, 14.017335], [-0.004523, 5.524142, 13.40837], [2.050781, 7.303598, 12.382755], [2.051078, 4.613608, 11.40345], [-0.001833, 6.420593, 10.528504], [2.052647, 8.227675, 9.654426], [2.052763, 5.53775, 8.669464], [4.107106, 7.318476, 7.650936], [-0.00039, 4.554902, 7.035053], [2.059101, 6.372328, 5.733607]]}}, {"cell": "Σ5(210) tilt boundary with one V", "site": "in place of one Ag, 0.0 Å from site 4, 12 neighbours at 2.79–3.02 Å and the next at 3.95, +2.7 µB", "energy_from_the_grain_eV": 0.01, "dft_version": "0.2.0", "k_mesh": [4, 4, 2], "energy_eV": -664453.279289931, "stress_GPa": [[1.3796, 0.009, -0.0427], [0.009, 1.2342, -0.017], [-0.0427, -0.017, -0.0298]], "total_site_moment_bohr_magnetons": 2.9, "start_made_by": "relaxation in the learned potential PET-OMat", "start_angstrom": {"symbols": ["Ag", "Ag", "Ag", "Ag", "Ag", "Ag", "Ag", "Ag", "V", "Ag", "Ag", "Ag", "Ag", "Ag", "Ag", "Ag", "Ag", "Ag", "Ag", "Ag", "Ag", "Ag", "Ag", "Ag", "Ag", "Ag", "Ag", "Ag", "Ag", "Ag", "Ag", "Ag", "Ag", "Ag", "Ag", "Ag", "Ag", "Ag", "Ag", "Ag", "Ag", "Ag", "Ag", "Ag", "Ag", "Ag", "Ag", "Ag", "Ag", "Ag", "Ag", "Ag", "Ag", "Ag", "Ag", "Ag", "Ag", "Ag", "Ag", "Ag", "Ag", "Ag", "Ag", "Ag", "Ag", "Ag", "Ag", "Ag", "Ag", "Ag", "Ag", "Ag", "Ag", "Ag", "Ag", "Ag", "Ag", "Ag", "Ag", "Ag", "Ag", "Ag", "Ag", "Ag", "Ag", "Ag", "Ag", "Ag"], "cell": [[8.2096, 0.0, 0.0], [0.0, 9.178612, 0.0], [-2.086607, -0.99435, 21.018016]], "positions": [[4.085329, 8.251392, 16.639782], [6.139857, 0.89818, 17.24277], [4.086495, 2.67468, 18.272102], [4.087663, -0.034265, 19.246472], [6.137627, 1.775191, 20.100495], [6.137014, -0.981896, 21.041407], [2.074658, 1.842053, 0.971213], [4.118744, 3.643049, 1.820987], [4.117767, 0.940357, 2.77662], [2.086126, 2.732278, 3.784946], [2.083365, -0.007525, 4.408745], [4.094527, 1.89026, 15.321162], [6.154166, 3.705741, 14.011885], [2.048287, 0.941475, 13.399094], [4.103111, 2.718113, 12.376088], [4.103677, 0.023989, 11.407486], [2.050043, 1.83391, 10.524192], [4.104672, 3.643021, 9.642382], [4.105087, 0.950148, 8.673204], [6.152106, 2.728549, 7.650456], [2.051111, -0.035058, 7.032203], [4.111987, 1.732279, 5.687366], [6.13915, 3.664559, 16.634522], [-0.01708, 5.488272, 17.247634], [6.139445, 7.2644, 18.278206], [6.138415, 4.553648, 19.246063], [-0.01888, 6.36303, 20.102843], [-0.017335, 3.606881, 21.040663], [4.118885, 6.436507, 0.957109], [6.158527, 8.25766, 1.820583], [6.174198, 5.550389, 2.782255], [4.116445, 7.345443, 3.799487], [4.116644, 4.571787, 4.417381], [6.146645, 6.481441, 15.323496], [-0.001825, 8.2948, 14.015481], [4.102342, 5.531661, 13.398353], [6.155396, 7.310013, 12.376776], [6.154613, 4.61501, 11.404834], [4.104838, 6.424045, 10.523778], [6.15761, 8.235454, 9.641247], [6.159525, 5.540927, 8.671593], [0.001841, 7.317854, 7.637697], [4.104845, 4.55811, 7.039856], [6.158201, 6.350119, 5.730847], [-0.016067, 8.252039, 16.638774], [2.035198, 0.899251, 17.25041], [-0.0177, 2.674858, 18.273067], [-0.020708, -0.034291, 19.246874], [2.033308, 1.774823, 20.099183], [2.032419, -0.970621, 21.056418], [6.161843, 1.841035, 0.972093], [0.013202, 3.663364, 1.809683], [0.011763, 0.9562, 2.78869], [6.145864, 2.732596, 3.785673], [6.149823, -0.00721, 4.41004], [-0.009379, 1.889812, 15.321277], [2.050897, 3.705616, 14.011604], [6.154018, 0.940769, 13.398813], [-0.002316, 2.718924, 12.376838], [-0.000941, 0.023849, 11.403962], [6.158324, 1.833727, 10.524031], [0.000254, 3.645669, 9.645967], [0.000885, 0.952439, 8.66716], [2.060529, 2.728258, 7.65026], [6.159953, -0.0355, 7.033779], [0.006658, 1.785027, 5.726618], [2.033982, 3.663838, 16.633559], [4.086683, 5.488352, 17.248872], [2.034152, 7.265711, 18.279177], [2.033122, 4.553668, 19.243715], [4.085422, 6.362649, 20.103004], [4.081856, 3.606558, 21.039423], [0.0138, 6.438469, 0.958858], [2.077675, 8.257889, 1.819146], [2.06127, 5.551525, 2.782511], [0.01122, 7.329435, 3.821289], [0.012433, 4.556847, 4.417192], [2.042215, 6.477172, 15.321133], [4.100811, 8.294662, 14.016884], [-0.004634, 5.530821, 13.397226], [2.049966, 7.309078, 12.375139], [2.052754, 4.614909, 11.404786], [-0.000541, 6.425033, 10.521586], [2.051766, 8.235292, 9.640397], [2.050737, 5.541452, 8.671725], [4.105671, 7.321376, 7.652524], [0.000562, 4.548519, 7.038146], [2.063616, 6.34947, 5.730574]]}, "relaxed_by_dft_angstrom": {"symbols": ["Ag", "Ag", "Ag", "Ag", "Ag", "Ag", "Ag", "Ag", "V", "Ag", "Ag", "Ag", "Ag", "Ag", "Ag", "Ag", "Ag", "Ag", "Ag", "Ag", "Ag", "Ag", "Ag", "Ag", "Ag", "Ag", "Ag", "Ag", "Ag", "Ag", "Ag", "Ag", "Ag", "Ag", "Ag", "Ag", "Ag", "Ag", "Ag", "Ag", "Ag", "Ag", "Ag", "Ag", "Ag", "Ag", "Ag", "Ag", "Ag", "Ag", "Ag", "Ag", "Ag", "Ag", "Ag", "Ag", "Ag", "Ag", "Ag", "Ag", "Ag", "Ag", "Ag", "Ag", "Ag", "Ag", "Ag", "Ag", "Ag", "Ag", "Ag", "Ag", "Ag", "Ag", "Ag", "Ag", "Ag", "Ag", "Ag", "Ag", "Ag", "Ag", "Ag", "Ag", "Ag", "Ag", "Ag", "Ag"], "cell": [[8.2096, 0.0, 0.0], [0.0, 9.178612, 0.0], [-2.086607, -0.99435, 21.018016]], "positions": [[4.083635, 8.239881, 16.63578], [6.140472, 0.883094, 17.228439], [4.085413, 2.667873, 18.2673], [4.087759, -0.033826, 19.243295], [6.137957, 1.780454, 20.093488], [6.137144, -0.97676, 21.034238], [2.073852, 1.849153, 0.968369], [4.117733, 3.659265, 1.816742], [4.116652, 0.956154, 2.800282], [2.066083, 2.738412, 3.805764], [2.067213, -0.017281, 4.42162], [4.092773, 1.876545, 15.319744], [6.155508, 3.703486, 14.016], [2.049513, 0.933279, 13.409221], [4.103133, 2.71809, 12.379093], [4.102194, 0.023724, 11.411342], [2.051451, 1.834624, 10.530318], [4.104283, 3.645761, 9.644294], [4.104871, 0.952507, 8.680038], [6.151466, 2.735959, 7.65114], [2.053474, -0.026368, 7.037295], [4.111457, 1.752053, 5.711189], [6.13985, 3.648557, 16.632301], [-0.016609, 5.474486, 17.22761], [6.139532, 7.257035, 18.265834], [6.13821, 4.555299, 19.240155], [-0.018757, 6.367973, 20.094265], [-0.017296, 3.612687, 21.036382], [4.117999, 6.448034, 0.957636], [6.163208, 8.261771, 1.816362], [6.170177, 5.551566, 2.78315], [4.117028, 7.337563, 3.810983], [4.117194, 4.556155, 4.419294], [6.14784, 6.466595, 15.319799], [-0.003606, 8.289445, 14.017712], [4.101116, 5.52414, 13.405167], [6.154121, 7.307186, 12.377482], [6.154456, 4.61431, 11.402193], [4.103601, 6.424127, 10.524002], [6.157242, 8.236689, 9.647203], [6.160482, 5.546497, 8.669297], [0.001517, 7.327001, 7.624311], [4.105771, 4.564438, 7.03636], [6.153938, 6.361927, 5.728919], [-0.013275, 8.24043, 16.634086], [2.035496, 0.887432, 17.237665], [-0.01657, 2.668899, 18.268332], [-0.020903, -0.033739, 19.243213], [2.03338, 1.778422, 20.096742], [2.032788, -0.967317, 21.046429], [6.162862, 1.849709, 0.96755], [0.013344, 3.668184, 1.809531], [0.01236, 0.959708, 2.784589], [6.167989, 2.739223, 3.806793], [6.165465, -0.015622, 4.422145], [-0.008866, 1.876473, 15.319253], [2.048866, 3.69959, 14.015014], [6.153073, 0.93534, 13.406691], [-0.002924, 2.716204, 12.380321], [-0.000859, 0.023189, 11.406172], [6.156085, 1.834807, 10.529426], [0.000143, 3.646869, 9.649261], [0.001022, 0.953938, 8.674389], [2.059992, 2.736651, 7.650064], [6.15833, -0.02686, 7.038351], [0.00701, 1.790177, 5.734994], [2.035217, 3.651127, 16.631071], [4.087859, 5.474747, 17.228023], [2.034221, 7.257828, 18.269668], [2.034118, 4.55627, 19.241182], [4.085334, 6.368285, 20.095407], [4.082231, 3.612201, 21.034961], [0.013303, 6.442029, 0.956505], [2.071927, 8.261227, 1.815544], [2.064558, 5.552496, 2.784532], [0.01101, 7.33203, 3.821041], [0.012806, 4.572261, 4.422551], [2.040207, 6.462559, 15.316877], [4.103185, 8.288019, 14.020234], [-0.003322, 5.525005, 13.397012], [2.05056, 7.307279, 12.37726], [2.051671, 4.61424, 11.404121], [-0.000875, 6.427062, 10.518994], [2.052284, 8.235493, 9.645261], [2.050275, 5.545152, 8.670673], [4.105858, 7.328999, 7.649013], [0.000453, 4.553221, 7.03746], [2.069489, 6.362491, 5.730032]]}}, {"cell": "Σ5(210) tilt boundary with one V", "site": "in place of one Ag, 0.0 Å from site 2, 11 neighbours at 2.81–2.99 Å and the next at 3.80, +2.8 µB", "energy_from_the_grain_eV": 0.018, "dft_version": "0.2.0", "k_mesh": [4, 4, 2], "energy_eV": -664453.2714518013, "stress_GPa": [[1.334, 0.0108, -0.0395], [0.0108, 1.2453, -0.0398], [-0.0395, -0.0398, 0.0044]], "total_site_moment_bohr_magnetons": 2.93, "start_made_by": "relaxation in the learned potential PET-OMat", "start_angstrom": {"symbols": ["Ag", "Ag", "Ag", "Ag", "Ag", "Ag", "Ag", "Ag", "Ag", "Ag", "Ag", "Ag", "Ag", "Ag", "Ag", "Ag", "Ag", "Ag", "Ag", "Ag", "Ag", "Ag", "Ag", "Ag", "Ag", "Ag", "Ag", "Ag", "Ag", "Ag", "Ag", "Ag", "Ag", "Ag", "Ag", "Ag", "Ag", "Ag", "Ag", "Ag", "Ag", "Ag", "Ag", "Ag", "Ag", "Ag", "Ag", "Ag", "Ag", "Ag", "Ag", "Ag", "Ag", "Ag", "Ag", "Ag", "Ag", "V", "Ag", "Ag", "Ag", "Ag", "Ag", "Ag", "Ag", "Ag", "Ag", "Ag", "Ag", "Ag", "Ag", "Ag", "Ag", "Ag", "Ag", "Ag", "Ag", "Ag", "Ag", "Ag", "Ag", "Ag", "Ag", "Ag", "Ag", "Ag", "Ag", "Ag"], "cell": [[8.2096, 0.0, 0.0], [0.0, 9.178612, 0.0], [-2.086607, -0.99435, 21.018016]], "positions": [[4.076564, 8.259856, 16.631193], [6.141128, 0.903904, 17.201571], [4.090644, 2.682629, 18.261921], [4.08906, -0.020176, 19.23721], [6.13799, 1.788383, 20.086278], [6.137466, -0.965437, 21.036227], [2.065323, 1.86351, 0.954004], [4.118542, 3.673138, 1.809147], [4.116418, 0.966297, 2.783626], [2.063122, 2.741637, 3.813573], [2.064101, -0.022676, 4.422582], [4.132157, 1.8684, 15.280777], [6.153921, 3.64814, 14.004781], [2.047368, 0.929378, 13.40604], [4.097653, 2.700976, 12.381809], [4.102024, 0.014912, 11.410056], [2.051412, 1.828832, 10.52378], [4.105482, 3.637166, 9.650876], [4.104422, 0.940764, 8.677742], [6.158195, 2.717084, 7.672079], [2.052648, -0.047906, 7.044459], [4.114134, 1.758099, 5.736408], [6.139899, 3.679096, 16.62435], [-0.018507, 5.497968, 17.246466], [6.140025, 7.281052, 18.267876], [6.139187, 4.567059, 19.233659], [-0.019354, 6.381731, 20.096596], [-0.020129, 3.622773, 21.03035], [4.118696, 6.450867, 0.953013], [6.171132, 8.261424, 1.812117], [6.170466, 5.552669, 2.780197], [4.116175, 7.330512, 3.810497], [4.116095, 4.566927, 4.42025], [6.146757, 6.504991, 15.322342], [-0.024698, 8.306067, 14.014887], [4.110043, 5.519633, 13.414662], [6.154573, 7.307047, 12.38196], [6.155281, 4.606049, 11.417116], [4.102812, 6.414809, 10.533041], [6.156839, 8.227046, 9.649491], [6.157166, 5.52932, 8.686556], [-0.001988, 7.307189, 7.66075], [4.108432, 4.542236, 7.04383], [6.162827, 6.345409, 5.735953], [-0.005277, 8.260296, 16.631813], [2.036178, 0.913452, 17.232547], [-0.020508, 2.682323, 18.26264], [-0.021062, -0.020241, 19.238293], [2.033921, 1.78855, 20.091096], [2.032944, -0.964042, 21.038051], [6.171885, 1.862277, 0.954383], [0.013778, 3.673391, 1.809468], [0.013293, 0.96575, 2.783288], [6.168805, 2.74226, 3.811188], [6.168856, -0.022197, 4.419129], [-0.045582, 1.866664, 15.281443], [2.050042, 3.702666, 14.012553], [6.154156, 0.91217, 13.334167], [0.001946, 2.701933, 12.382239], [-0.000685, 0.015511, 11.410634], [6.155633, 1.821203, 10.554121], [-0.001607, 3.637234, 9.651905], [0.000656, 0.941391, 8.677408], [2.053657, 2.718045, 7.655352], [6.15783, -0.045822, 7.042594], [0.003458, 1.759086, 5.73618], [2.034529, 3.667744, 16.633675], [4.089618, 5.498054, 17.247451], [2.035143, 7.277604, 18.273869], [2.033449, 4.567929, 19.237997], [4.086928, 6.380691, 20.095757], [4.085607, 3.622641, 21.029377], [0.014432, 6.450007, 0.950768], [2.065587, 8.26224, 1.813986], [2.06505, 5.553509, 2.781567], [0.011074, 7.33052, 3.809489], [0.0125, 4.567535, 4.420555], [2.043159, 6.466743, 15.323838], [4.12285, 8.306509, 14.014514], [-0.013503, 5.519255, 13.416334], [2.049684, 7.293255, 12.395576], [2.051071, 4.611272, 11.408027], [0.000238, 6.414808, 10.534023], [2.051204, 8.222707, 9.649544], [2.052333, 5.530805, 8.676399], [4.108592, 7.307926, 7.661022], [-0.00354, 4.541261, 7.043868], [2.058412, 6.347592, 5.73962]]}, "relaxed_by_dft_angstrom": {"symbols": ["Ag", "Ag", "Ag", "Ag", "Ag", "Ag", "Ag", "Ag", "Ag", "Ag", "Ag", "Ag", "Ag", "Ag", "Ag", "Ag", "Ag", "Ag", "Ag", "Ag", "Ag", "Ag", "Ag", "Ag", "Ag", "Ag", "Ag", "Ag", "Ag", "Ag", "Ag", "Ag", "Ag", "Ag", "Ag", "Ag", "Ag", "Ag", "Ag", "Ag", "Ag", "Ag", "Ag", "Ag", "Ag", "Ag", "Ag", "Ag", "Ag", "Ag", "Ag", "Ag", "Ag", "Ag", "Ag", "Ag", "Ag", "V", "Ag", "Ag", "Ag", "Ag", "Ag", "Ag", "Ag", "Ag", "Ag", "Ag", "Ag", "Ag", "Ag", "Ag", "Ag", "Ag", "Ag", "Ag", "Ag", "Ag", "Ag", "Ag", "Ag", "Ag", "Ag", "Ag", "Ag", "Ag", "Ag", "Ag"], "cell": [[8.2096, 0.0, 0.0], [0.0, 9.178612, 0.0], [-2.086607, -0.99435, 21.018016]], "positions": [[4.078756, 8.258336, 16.63153], [6.140302, 0.899608, 17.189224], [4.091386, 2.67805, 18.263674], [4.088798, -0.024031, 19.240724], [6.137936, 1.785241, 20.085658], [6.137667, -0.965718, 21.035353], [2.065749, 1.862529, 0.96065], [4.118374, 3.674513, 1.810142], [4.117599, 0.970124, 2.787888], [2.064815, 2.752172, 3.821487], [2.064401, -0.01527, 4.423077], [4.097478, 1.87688, 15.300127], [6.153996, 3.669197, 14.013622], [2.049342, 0.931119, 13.399886], [4.101475, 2.703295, 12.382416], [4.103699, 0.012622, 11.410776], [2.05041, 1.82479, 10.51967], [4.10588, 3.633628, 9.647939], [4.104683, 0.940268, 8.674323], [6.157963, 2.722189, 7.653362], [2.052337, -0.040985, 7.038114], [4.11377, 1.776776, 5.732662], [6.140355, 3.672732, 16.625094], [-0.019724, 5.491324, 17.235946], [6.13946, 7.277844, 18.266079], [6.138515, 4.564827, 19.235331], [-0.019259, 6.378239, 20.094719], [-0.02101, 3.621369, 21.033822], [4.118469, 6.451766, 0.958149], [6.172566, 8.264183, 1.812735], [6.170635, 5.558452, 2.781811], [4.117546, 7.341527, 3.819284], [4.118104, 4.575, 4.421134], [6.147755, 6.496197, 15.319332], [0.013687, 8.28484, 14.018228], [4.107763, 5.512371, 13.416801], [6.154393, 7.296868, 12.393966], [6.15451, 4.599165, 11.410147], [4.108088, 6.411128, 10.528665], [6.156551, 8.222987, 9.652267], [6.157228, 5.528309, 8.677783], [-0.002672, 7.31398, 7.646888], [4.107697, 4.547381, 7.037211], [6.163466, 6.361448, 5.730727], [-0.009175, 8.259145, 16.630975], [2.035614, 0.905386, 17.237592], [-0.021661, 2.677905, 18.264563], [-0.021069, -0.023979, 19.241369], [2.033806, 1.785004, 20.094383], [2.03294, -0.966939, 21.038542], [6.171939, 1.861706, 0.959854], [0.01388, 3.674121, 1.808717], [0.01307, 0.970215, 2.786166], [6.168753, 2.751762, 3.820201], [6.170056, -0.014621, 4.422683], [-0.012435, 1.87649, 15.299089], [2.049538, 3.699385, 14.016343], [6.15309, 0.902109, 13.393244], [-0.002403, 2.702651, 12.382925], [-0.004066, 0.012695, 11.409552], [6.156026, 1.816134, 10.547933], [-0.002424, 3.634519, 9.647775], [-0.000433, 0.941041, 8.672981], [2.053039, 2.7252, 7.645132], [6.157321, -0.040624, 7.03863], [0.005692, 1.775014, 5.73132], [2.0358, 3.664037, 16.636023], [4.09153, 5.491345, 17.235179], [2.03448, 7.270368, 18.270433], [2.033793, 4.563584, 19.243997], [4.086139, 6.378648, 20.094426], [4.086914, 3.621085, 21.032621], [0.014421, 6.451064, 0.954006], [2.064373, 8.263986, 1.813697], [2.06465, 5.559203, 2.785692], [0.01141, 7.339508, 3.820311], [0.011668, 4.573875, 4.420042], [2.04128, 6.448467, 15.326876], [4.086326, 8.285043, 14.019007], [-0.01014, 5.5125, 13.414061], [2.0502, 7.285041, 12.373257], [2.050067, 4.603196, 11.40045], [-0.005853, 6.411257, 10.52824], [2.051547, 8.219615, 9.645417], [2.05198, 5.532068, 8.670736], [4.108475, 7.313851, 7.64703], [-0.002895, 4.547051, 7.035695], [2.060035, 6.364907, 5.734254]]}}, {"cell": "Σ5(210) tilt boundary with one V", "site": "interstitial, 11 neighbours at 2.60–3.28 Å and the next at 4.11, +2.6 µB", "energy_from_the_grain_eV": 0.346, "dft_version": "0.2.0", "k_mesh": [4, 4, 2], "energy_eV": -672056.8400732229, "stress_GPa": [[0.3835, 0.0139, -0.0324], [0.0139, 0.1745, 0.0078], [-0.0324, 0.0078, -1.0961]], "total_site_moment_bohr_magnetons": 2.73, "start_made_by": "relaxation in the learned potential PET-OMat", "start_angstrom": {"symbols": ["Ag", "Ag", "Ag", "Ag", "Ag", "Ag", "Ag", "Ag", "Ag", "Ag", "Ag", "Ag", "Ag", "Ag", "Ag", "Ag", "Ag", "Ag", "Ag", "Ag", "Ag", "Ag", "Ag", "Ag", "Ag", "Ag", "Ag", "Ag", "Ag", "Ag", "Ag", "Ag", "Ag", "Ag", "Ag", "Ag", "Ag", "Ag", "Ag", "Ag", "Ag", "Ag", "Ag", "Ag", "Ag", "Ag", "Ag", "Ag", "Ag", "Ag", "Ag", "Ag", "Ag", "Ag", "Ag", "Ag", "Ag", "Ag", "Ag", "Ag", "Ag", "Ag", "Ag", "Ag", "Ag", "Ag", "Ag", "Ag", "Ag", "Ag", "Ag", "Ag", "Ag", "Ag", "Ag", "Ag", "Ag", "Ag", "Ag", "Ag", "Ag", "Ag", "Ag", "Ag", "Ag", "Ag", "Ag", "Ag", "V"], "cell": [[8.2096, 0.0, 0.0], [0.0, 9.178612, 0.0], [-2.086607, -0.99435, 21.018016]], "positions": [[4.08022, 8.214058, 16.614341], [6.131344, 0.871255, 17.21082], [4.083998, 2.659295, 18.266523], [4.079389, -0.054463, 19.185404], [6.131493, 1.76783, 20.059591], [6.130339, -0.994745, 20.991959], [2.05875, 1.851056, 0.89698], [4.085316, 3.678858, 1.764441], [4.090103, 0.933353, 2.712548], [2.056449, 2.695061, 3.721034], [2.057001, -0.009041, 4.415982], [4.081296, 1.877709, 15.335188], [6.146133, 3.691533, 14.012081], [2.03947, 0.913523, 13.440957], [4.087068, 2.690512, 12.422911], [4.093771, -0.009152, 11.437279], [2.043237, 1.808513, 10.594907], [4.065923, 3.632842, 9.702506], [4.076974, 0.898378, 8.738256], [6.148379, 2.666665, 8.006279], [2.043204, -0.05113, 7.035321], [4.134488, 1.853183, 5.73378], [6.131918, 3.639351, 16.629668], [-0.02476, 5.458906, 17.234201], [6.132624, 7.238039, 18.248572], [6.122806, 4.544562, 19.230801], [-0.027229, 6.354484, 20.07904], [-0.028444, 3.616498, 20.990994], [4.143902, 6.452152, 0.939968], [6.163438, 8.251689, 1.812111], [6.162097, 5.530209, 2.874818], [4.108726, 7.364698, 3.771355], [3.948493, 4.604804, 4.393122], [6.142604, 6.452003, 15.31693], [-0.003699, 8.260237, 14.024653], [4.093967, 5.504638, 13.404941], [6.148791, 7.286792, 12.396926], [6.147589, 4.592678, 11.396447], [4.130155, 6.413125, 10.543852], [6.14971, 8.206377, 9.6406], [6.15058, 5.492305, 8.570976], [-0.012738, 7.327663, 7.681418], [3.914826, 4.562842, 7.073745], [6.155647, 6.642322, 5.720913], [-0.025018, 8.2227, 16.631201], [2.030694, 0.869207, 17.219146], [-0.029395, 2.653989, 18.256719], [-0.026422, -0.049361, 19.215076], [2.02508, 1.769516, 20.058548], [2.024921, -0.995365, 20.990782], [6.163346, 1.819303, 0.835987], [0.029823, 3.678067, 1.764886], [0.024452, 0.933565, 2.714029], [6.160742, 2.703168, 3.482707], [6.160878, 0.068272, 4.406504], [-0.012345, 1.877997, 15.3346], [2.040576, 3.687542, 14.04308], [6.145553, 0.907702, 13.476989], [-0.003386, 2.691128, 12.421922], [-0.007612, -0.010815, 11.44295], [6.148586, 1.77719, 10.667367], [0.021441, 3.632742, 9.701635], [0.011734, 0.899663, 8.741229], [2.045657, 2.645146, 7.754561], [6.150727, 0.041896, 7.049042], [-0.035648, 1.856738, 5.733703], [2.028244, 3.637262, 16.653108], [4.081999, 5.458703, 17.224781], [2.026816, 7.236226, 18.247761], [2.035391, 4.547279, 19.241431], [4.07918, 6.362252, 20.073974], [4.078193, 3.610027, 21.041225], [-0.027199, 6.45111, 0.935818], [2.057438, 8.271337, 1.780725], [2.054758, 5.601787, 2.671346], [0.002186, 7.363869, 3.772736], [0.160963, 4.601264, 4.395566], [2.031176, 6.449652, 15.316778], [4.08623, 8.260714, 14.012425], [-0.013642, 5.504434, 13.402167], [2.040208, 7.284295, 12.383246], [2.043387, 4.602572, 11.457014], [-0.0419, 6.411549, 10.541055], [2.043657, 8.235185, 9.670599], [2.047155, 5.581662, 8.796329], [4.104259, 7.327442, 7.679306], [0.180267, 4.56571, 7.074695], [2.050669, 6.45554, 5.727136], [6.155273, 3.942183, 5.753884]]}, "relaxed_by_dft_angstrom": {"symbols": ["Ag", "Ag", "Ag", "Ag", "Ag", "Ag", "Ag", "Ag", "Ag", "Ag", "Ag", "Ag", "Ag", "Ag", "Ag", "Ag", "Ag", "Ag", "Ag", "Ag", "Ag", "Ag", "Ag", "Ag", "Ag", "Ag", "Ag", "Ag", "Ag", "Ag", "Ag", "Ag", "Ag", "Ag", "Ag", "Ag", "Ag", "Ag", "Ag", "Ag", "Ag", "Ag", "Ag", "Ag", "Ag", "Ag", "Ag", "Ag", "Ag", "Ag", "Ag", "Ag", "Ag", "Ag", "Ag", "Ag", "Ag", "Ag", "Ag", "Ag", "Ag", "Ag", "Ag", "Ag", "Ag", "Ag", "Ag", "Ag", "Ag", "Ag", "Ag", "Ag", "Ag", "Ag", "Ag", "Ag", "Ag", "Ag", "Ag", "Ag", "Ag", "Ag", "Ag", "Ag", "Ag", "Ag", "Ag", "Ag", "V"], "cell": [[8.2096, 0.0, 0.0], [0.0, 9.178612, 0.0], [-2.086607, -0.99435, 21.018016]], "positions": [[4.080578, 8.204024, 16.611591], [6.130154, 0.859877, 17.195419], [4.083633, 2.652544, 18.262081], [4.078339, -0.056701, 19.182234], [6.131099, 1.764801, 20.050367], [6.128343, -0.992844, 20.984749], [2.059261, 1.853095, 0.890449], [4.08168, 3.679696, 1.759662], [4.090939, 0.936312, 2.712003], [2.056919, 2.689014, 3.721683], [2.056398, -0.009778, 4.418122], [4.079529, 1.864206, 15.336684], [6.146592, 3.685331, 14.01651], [2.040547, 0.905076, 13.45158], [4.088386, 2.688002, 12.429206], [4.097526, -0.007457, 11.442587], [2.042217, 1.810172, 10.604944], [4.062066, 3.634053, 9.704568], [4.076497, 0.898145, 8.74437], [6.147872, 2.671101, 8.016126], [2.04372, -0.051902, 7.035696], [4.109895, 1.844412, 5.737441], [6.13069, 3.631455, 16.626974], [-0.025778, 5.446738, 17.224837], [6.13297, 7.231925, 18.243027], [6.119843, 4.542774, 19.228484], [-0.027546, 6.351595, 20.074528], [-0.029223, 3.615406, 20.981237], [4.149014, 6.454095, 0.938309], [6.163893, 8.257267, 1.812063], [6.162129, 5.532485, 2.879506], [4.113201, 7.374152, 3.777907], [3.925316, 4.611683, 4.387082], [6.142135, 6.43576, 15.316725], [-0.001402, 8.250807, 14.028177], [4.095918, 5.49659, 13.415857], [6.148863, 7.287147, 12.402546], [6.147747, 4.593123, 11.396002], [4.134014, 6.41514, 10.548059], [6.148584, 8.208384, 9.642438], [6.149817, 5.49084, 8.56535], [-0.017881, 7.336271, 7.676141], [3.882559, 4.572556, 7.073803], [6.154542, 6.687693, 5.718258], [-0.025972, 8.213018, 16.626874], [2.030573, 0.858025, 17.205373], [-0.030492, 2.64652, 18.247977], [-0.026388, -0.052259, 19.210206], [2.02484, 1.766526, 20.050073], [2.026361, -0.99367, 20.985717], [6.163251, 1.821808, 0.833943], [0.03508, 3.678585, 1.760545], [0.025242, 0.935001, 2.71035], [6.163874, 2.713062, 3.478319], [6.161586, 0.086263, 4.409212], [-0.01186, 1.863832, 15.337221], [2.042598, 3.680395, 14.048139], [6.146188, 0.897895, 13.4933], [-0.003603, 2.68884, 12.430222], [-0.011599, -0.008944, 11.447259], [6.148899, 1.78074, 10.674487], [0.026034, 3.633801, 9.704382], [0.011175, 0.897688, 8.744991], [2.044643, 2.637581, 7.757294], [6.149885, 0.058925, 7.046741], [-0.007241, 1.845824, 5.736208], [2.029047, 3.629367, 16.650665], [4.081209, 5.447855, 17.219868], [2.025339, 7.231102, 18.242802], [2.036621, 4.544863, 19.238914], [4.078407, 6.363217, 20.068942], [4.07862, 3.608722, 21.039618], [-0.032997, 6.453692, 0.935309], [2.05752, 8.278907, 1.773355], [2.055004, 5.6142, 2.654276], [-0.000747, 7.372708, 3.780528], [0.18332, 4.60796, 4.388459], [2.031765, 6.431501, 15.317637], [4.085363, 8.252184, 14.017145], [-0.01348, 5.496077, 13.413507], [2.040696, 7.281548, 12.385933], [2.043265, 4.602936, 11.462641], [-0.046279, 6.414275, 10.547065], [2.043762, 8.242969, 9.68077], [2.046943, 5.596431, 8.814995], [4.107857, 7.336195, 7.674159], [0.212019, 4.576394, 7.075349], [2.051479, 6.478519, 5.723462], [6.155041, 3.967372, 5.761294]]}}, {"cell": "clean Σ9(221) tilt boundary", "dft_version": "0.2.0", "k_mesh": [4, 4, 2], "energy_eV": -729973.9654584253, "stress_GPa": [[0.9094, 0.0, -0.0], [0.0, -0.1898, 0.0012], [-0.0, 0.0012, -0.1653]], "total_site_moment_bohr_magnetons": 0.0, "start_made_by": "relaxation in the learned potential PET-OMat", "start_angstrom": {"symbols": ["Ag", "Ag", "Ag", "Ag", "Ag", "Ag", "Ag", "Ag", "Ag", "Ag", "Ag", "Ag", "Ag", "Ag", "Ag", "Ag", "Ag", "Ag", "Ag", "Ag", "Ag", "Ag", "Ag", "Ag", "Ag", "Ag", "Ag", "Ag", "Ag", "Ag", "Ag", "Ag", "Ag", "Ag", "Ag", "Ag", "Ag", "Ag", "Ag", "Ag", "Ag", "Ag", "Ag", "Ag", "Ag", "Ag", "Ag", "Ag", "Ag", "Ag", "Ag", "Ag", "Ag", "Ag", "Ag", "Ag", "Ag", "Ag", "Ag", "Ag", "Ag", "Ag", "Ag", "Ag", "Ag", "Ag", "Ag", "Ag", "Ag", "Ag", "Ag", "Ag", "Ag", "Ag", "Ag", "Ag", "Ag", "Ag", "Ag", "Ag", "Ag", "Ag", "Ag", "Ag", "Ag", "Ag", "Ag", "Ag", "Ag", "Ag", "Ag", "Ag", "Ag", "Ag", "Ag", "Ag"], "cell": [[8.707596, 0.0, -0.0], [-0.0, 8.707596, -0.0], [0.0, -0.87076, 22.539511]], "positions": [[0.721107, 5.164327, 16.982692], [2.172373, 0.85327, 18.207372], [0.721107, 3.188183, 18.85959], [2.172373, 5.669962, 19.395938], [0.721107, -0.659623, 20.12996], [2.172373, 1.745143, 20.911504], [0.721107, 4.210205, 21.51801], [2.172373, 6.636723, 22.15543], [0.721107, 1.18628, 0.41057], [2.172373, 3.612797, 1.04799], [0.721107, 6.07786, 1.654497], [2.172373, 8.482626, 2.43604], [0.721107, 2.153041, 3.170062], [2.172373, 4.634819, 3.706411], [0.721107, 6.969732, 4.358628], [2.172373, 2.658675, 5.583309], [2.172373, 7.520952, 16.382705], [0.721107, 1.277627, 15.784224], [2.172373, 3.648886, 15.05628], [0.721107, 6.07953, 14.312937], [2.172373, -0.187838, 13.683051], [0.721107, 2.218915, 13.018023], [2.172373, 4.634779, 12.289835], [0.721107, 7.057175, 11.613167], [2.172373, 0.765828, 10.952833], [0.721107, 3.188224, 10.276165], [2.172373, 5.604088, 9.547977], [0.721107, 8.010841, 8.882949], [2.172373, 1.743473, 8.253064], [0.721107, 4.174116, 7.50972], [2.172373, 6.545376, 6.781776], [0.721107, 0.302051, 6.183296], [3.623639, 5.164327, 16.982692], [5.074905, 0.85327, 18.207372], [3.623639, 3.188183, 18.85959], [5.074905, 5.669962, 19.395938], [3.623639, -0.659623, 20.12996], [5.074905, 1.745143, 20.911504], [3.623639, 4.210205, 21.51801], [5.074905, 6.636723, 22.15543], [3.623639, 1.18628, 0.41057], [5.074905, 3.612797, 1.04799], [3.623639, 6.07786, 1.654497], [5.074905, 8.482626, 2.43604], [3.623639, 2.153041, 3.170062], [5.074905, 4.634819, 3.706411], [3.623639, 6.969732, 4.358628], [5.074905, 2.658675, 5.583309], [5.074905, 7.520952, 16.382705], [3.623639, 1.277627, 15.784224], [5.074905, 3.648886, 15.05628], [3.623639, 6.07953, 14.312937], [5.074905, -0.187838, 13.683051], [3.623639, 2.218915, 13.018023], [5.074905, 4.634779, 12.289835], [3.623639, 7.057175, 11.613167], [5.074905, 0.765828, 10.952833], [3.623639, 3.188224, 10.276165], [5.074905, 5.604088, 9.547977], [3.623639, 8.010841, 8.882949], [5.074905, 1.743473, 8.253064], [3.623639, 4.174116, 7.50972], [5.074905, 6.545376, 6.781776], [3.623639, 0.302051, 6.183296], [6.526171, 5.164327, 16.982692], [7.977437, 0.85327, 18.207372], [6.526171, 3.188183, 18.85959], [7.977437, 5.669962, 19.395938], [6.526171, -0.659623, 20.12996], [7.977437, 1.745143, 20.911504], [6.526171, 4.210205, 21.51801], [7.977437, 6.636723, 22.15543], [6.526171, 1.18628, 0.41057], [7.977437, 3.612797, 1.04799], [6.526171, 6.07786, 1.654497], [7.977437, 8.482626, 2.43604], [6.526171, 2.153041, 3.170062], [7.977437, 4.634819, 3.706411], [6.526171, 6.969732, 4.358628], [7.977437, 2.658675, 5.583309], [7.977437, 7.520952, 16.382705], [6.526171, 1.277627, 15.784224], [7.977437, 3.648886, 15.05628], [6.526171, 6.07953, 14.312937], [7.977437, -0.187838, 13.683051], [6.526171, 2.218915, 13.018023], [7.977437, 4.634779, 12.289835], [6.526171, 7.057175, 11.613167], [7.977437, 0.765828, 10.952833], [6.526171, 3.188224, 10.276165], [7.977437, 5.604088, 9.547977], [6.526171, 8.010841, 8.882949], [7.977437, 1.743473, 8.253064], [6.526171, 4.174116, 7.50972], [7.977437, 6.545376, 6.781776], [6.526171, 0.302051, 6.183296]]}, "relaxed_by_dft_angstrom": {"symbols": ["Ag", "Ag", "Ag", "Ag", "Ag", "Ag", "Ag", "Ag", "Ag", "Ag", "Ag", "Ag", "Ag", "Ag", "Ag", "Ag", "Ag", "Ag", "Ag", "Ag", "Ag", "Ag", "Ag", "Ag", "Ag", "Ag", "Ag", "Ag", "Ag", "Ag", "Ag", "Ag", "Ag", "Ag", "Ag", "Ag", "Ag", "Ag", "Ag", "Ag", "Ag", "Ag", "Ag", "Ag", "Ag", "Ag", "Ag", "Ag", "Ag", "Ag", "Ag", "Ag", "Ag", "Ag", "Ag", "Ag", "Ag", "Ag", "Ag", "Ag", "Ag", "Ag", "Ag", "Ag", "Ag", "Ag", "Ag", "Ag", "Ag", "Ag", "Ag", "Ag", "Ag", "Ag", "Ag", "Ag", "Ag", "Ag", "Ag", "Ag", "Ag", "Ag", "Ag", "Ag", "Ag", "Ag", "Ag", "Ag", "Ag", "Ag", "Ag", "Ag", "Ag", "Ag", "Ag", "Ag"], "cell": [[8.707596, 0.0, 0.0], [0.0, 8.707596, 0.0], [0.0, -0.87076, 22.539511]], "positions": [[0.721107, 5.164327, 16.982692], [2.172373, 0.85327, 18.207372], [0.721107, 3.188183, 18.85959], [2.172373, 5.669962, 19.395938], [0.721107, -0.659623, 20.12996], [2.172373, 1.745143, 20.911504], [0.721107, 4.210205, 21.51801], [2.172373, 6.636723, 22.15543], [0.721107, 1.18628, 0.41057], [2.172373, 3.612797, 1.04799], [0.721107, 6.07786, 1.654497], [2.172373, 8.482626, 2.43604], [0.721107, 2.153041, 3.170062], [2.172373, 4.634819, 3.706411], [0.721107, 6.969732, 4.358628], [2.172373, 2.658675, 5.583309], [2.172373, 7.520952, 16.382705], [0.721107, 1.277627, 15.784224], [2.172373, 3.648886, 15.05628], [0.721107, 6.07953, 14.312937], [2.172373, -0.187838, 13.683051], [0.721107, 2.218915, 13.018023], [2.172373, 4.634779, 12.289835], [0.721107, 7.057175, 11.613167], [2.172373, 0.765828, 10.952833], [0.721107, 3.188224, 10.276165], [2.172373, 5.604088, 9.547977], [0.721107, 8.010841, 8.882949], [2.172373, 1.743473, 8.253064], [0.721107, 4.174116, 7.50972], [2.172373, 6.545376, 6.781776], [0.721107, 0.302051, 6.183296], [3.623639, 5.164327, 16.982692], [5.074905, 0.85327, 18.207372], [3.623639, 3.188183, 18.85959], [5.074905, 5.669962, 19.395938], [3.623639, -0.659623, 20.12996], [5.074905, 1.745143, 20.911504], [3.623639, 4.210205, 21.51801], [5.074905, 6.636723, 22.15543], [3.623639, 1.18628, 0.41057], [5.074905, 3.612797, 1.04799], [3.623639, 6.07786, 1.654497], [5.074905, 8.482626, 2.43604], [3.623639, 2.153041, 3.170062], [5.074905, 4.634819, 3.706411], [3.623639, 6.969732, 4.358628], [5.074905, 2.658675, 5.583309], [5.074905, 7.520952, 16.382705], [3.623639, 1.277627, 15.784224], [5.074905, 3.648886, 15.05628], [3.623639, 6.07953, 14.312937], [5.074905, -0.187838, 13.683051], [3.623639, 2.218915, 13.018023], [5.074905, 4.634779, 12.289835], [3.623639, 7.057175, 11.613167], [5.074905, 0.765828, 10.952833], [3.623639, 3.188224, 10.276165], [5.074905, 5.604088, 9.547977], [3.623639, 8.010841, 8.882949], [5.074905, 1.743473, 8.253064], [3.623639, 4.174116, 7.50972], [5.074905, 6.545376, 6.781776], [3.623639, 0.302051, 6.183296], [6.526171, 5.164327, 16.982692], [7.977437, 0.85327, 18.207372], [6.526171, 3.188183, 18.85959], [7.977437, 5.669962, 19.395938], [6.526171, -0.659623, 20.12996], [7.977437, 1.745143, 20.911504], [6.526171, 4.210205, 21.51801], [7.977437, 6.636723, 22.15543], [6.526171, 1.18628, 0.41057], [7.977437, 3.612797, 1.04799], [6.526171, 6.07786, 1.654497], [7.977437, 8.482626, 2.43604], [6.526171, 2.153041, 3.170062], [7.977437, 4.634819, 3.706411], [6.526171, 6.969732, 4.358628], [7.977437, 2.658675, 5.583309], [7.977437, 7.520952, 16.382705], [6.526171, 1.277627, 15.784224], [7.977437, 3.648886, 15.05628], [6.526171, 6.07953, 14.312937], [7.977437, -0.187838, 13.683051], [6.526171, 2.218915, 13.018023], [7.977437, 4.634779, 12.289835], [6.526171, 7.057175, 11.613167], [7.977437, 0.765828, 10.952833], [6.526171, 3.188224, 10.276165], [7.977437, 5.604088, 9.547977], [6.526171, 8.010841, 8.882949], [7.977437, 1.743473, 8.253064], [6.526171, 4.174116, 7.50972], [7.977437, 6.545376, 6.781776], [6.526171, 0.302051, 6.183296]]}}, {"cell": "Σ9(221) tilt boundary with one V", "site": "in place of one Ag, 0.0 Å from site 10, with like sites only 2.90 Å apart, 12 neighbours at 2.83–2.93 Å and the next at 4.05, +2.8 µB", "energy_from_the_grain_eV": 0.013, "dft_version": "0.2.0", "k_mesh": [4, 4, 2], "energy_eV": -725286.0043139817, "stress_GPa": [[0.91, -0.0, -0.0], [-0.0, -0.1427, -0.0094], [-0.0, -0.0094, 0.0088]], "total_site_moment_bohr_magnetons": 3.08, "start_made_by": "relaxation in the learned potential PET-OMat", "start_angstrom": {"symbols": ["Ag", "Ag", "Ag", "Ag", "Ag", "Ag", "Ag", "Ag", "Ag", "Ag", "Ag", "Ag", "Ag", "Ag", "Ag", "Ag", "Ag", "Ag", "Ag", "Ag", "Ag", "Ag", "Ag", "Ag", "Ag", "Ag", "Ag", "Ag", "Ag", "Ag", "Ag", "Ag", "Ag", "Ag", "Ag", "Ag", "Ag", "Ag", "Ag", "Ag", "Ag", "Ag", "Ag", "Ag", "Ag", "Ag", "Ag", "Ag", "Ag", "Ag", "Ag", "Ag", "Ag", "Ag", "Ag", "Ag", "Ag", "Ag", "Ag", "Ag", "Ag", "Ag", "Ag", "Ag", "Ag", "Ag", "Ag", "Ag", "Ag", "Ag", "Ag", "Ag", "Ag", "V", "Ag", "Ag", "Ag", "Ag", "Ag", "Ag", "Ag", "Ag", "Ag", "Ag", "Ag", "Ag", "Ag", "Ag", "Ag", "Ag", "Ag", "Ag", "Ag", "Ag", "Ag", "Ag"], "cell": [[8.707596, 0.0, 0.0], [0.0, 8.707596, 0.0], [0.0, -0.87076, 22.539511]], "positions": [[0.72146, 5.162822, 16.992077], [2.172955, 0.861473, 18.212838], [0.722345, 3.195094, 18.875056], [2.171408, 5.676657, 19.406282], [0.721394, -0.651109, 20.137101], [2.173579, 1.74995, 20.918089], [0.709879, 4.202747, 21.5438], [2.171474, 6.64243, 22.164069], [0.712832, 1.210474, 0.418334], [2.159206, 3.621358, 1.0548], [0.714194, 6.070271, 1.66013], [2.171203, 8.489783, 2.434506], [0.714386, 2.173581, 3.155147], [2.176672, 4.640885, 3.712029], [0.720693, 6.977508, 4.358409], [2.175178, 2.662048, 5.587196], [2.173903, 7.522066, 16.391833], [0.722469, 1.276994, 15.787796], [2.17349, 3.650158, 15.061371], [0.722627, 6.079857, 14.321279], [2.173774, -0.187729, 13.687725], [0.722315, 2.219994, 13.020983], [2.173543, 4.636487, 12.293297], [0.721915, 7.058551, 11.618476], [2.173188, 0.7668, 10.955777], [0.721247, 3.190342, 10.277628], [2.172472, 5.606921, 9.550158], [0.721466, 8.011893, 8.886137], [2.172109, 1.744495, 8.255252], [0.721391, 4.176293, 7.508577], [2.173073, 6.546347, 6.7798], [0.722877, 0.30411, 6.18402], [3.624583, 5.165675, 16.98992], [5.076211, 0.861473, 18.212838], [3.624583, 3.195182, 18.871934], [5.077758, 5.676657, 19.406282], [3.624583, -0.65257, 20.140215], [5.075587, 1.74995, 20.918089], [3.624583, 4.216189, 21.52356], [5.077693, 6.64243, 22.164069], [3.624583, 1.1934, 0.416097], [5.08996, 3.621358, 1.0548], [3.624583, 6.086242, 1.659501], [5.077963, 8.489783, 2.434506], [3.624583, 2.155676, 3.178443], [5.072494, 4.640885, 3.712029], [3.624583, 6.977368, 4.357921], [5.073989, 2.662048, 5.587196], [5.075263, 7.522066, 16.391833], [3.624583, 1.277219, 15.787556], [5.075676, 3.650158, 15.061371], [3.624583, 6.080215, 14.318765], [5.075392, -0.187729, 13.687725], [3.624583, 2.220836, 13.020983], [5.075623, 4.636487, 12.293297], [3.624583, 7.058447, 11.615361], [5.075978, 0.7668, 10.955777], [3.624583, 3.189843, 10.277082], [5.076694, 5.606921, 9.550158], [3.624583, 8.012853, 8.881204], [5.077057, 1.744495, 8.255252], [3.624583, 4.177298, 7.514315], [5.076093, 6.546347, 6.7798], [3.624583, 0.306806, 6.181643], [6.527706, 5.162822, 16.992077], [7.978381, 0.863353, 18.214235], [6.526821, 3.195094, 18.875056], [7.978381, 5.678721, 19.405881], [6.527773, -0.651109, 20.137101], [7.978381, 1.760194, 20.939308], [6.539287, 4.202747, 21.5438], [7.978381, 6.643941, 22.164511], [6.536334, 1.210474, 0.418334], [7.978381, 3.616181, 1.077321], [6.534972, 6.070271, 1.66013], [7.978381, 8.492213, 2.440022], [6.53478, 2.173581, 3.155147], [7.978381, 4.634686, 3.695087], [6.528473, 6.977508, 4.358409], [7.978381, 2.660603, 5.578903], [7.978381, 7.522275, 16.390099], [6.526697, 1.276994, 15.787796], [7.978381, 3.649875, 15.059688], [6.526539, 6.079857, 14.321279], [7.978381, -0.187004, 13.687333], [6.526851, 2.219994, 13.020983], [7.978381, 4.636676, 12.29379], [6.527251, 7.058551, 11.618476], [7.978381, 0.768464, 10.953724], [6.52792, 3.190342, 10.277628], [7.978381, 5.605668, 9.550602], [6.5277, 8.011893, 8.886137], [7.978381, 1.745575, 8.249582], [6.527775, 4.176293, 7.508577], [7.978381, 6.546975, 6.782256], [6.52629, 0.30411, 6.18402]]}, "relaxed_by_dft_angstrom": {"symbols": ["Ag", "Ag", "Ag", "Ag", "Ag", "Ag", "Ag", "Ag", "Ag", "Ag", "Ag", "Ag", "Ag", "Ag", "Ag", "Ag", "Ag", "Ag", "Ag", "Ag", "Ag", "Ag", "Ag", "Ag", "Ag", "Ag", "Ag", "Ag", "Ag", "Ag", "Ag", "Ag", "Ag", "Ag", "Ag", "Ag", "Ag", "Ag", "Ag", "Ag", "Ag", "Ag", "Ag", "Ag", "Ag", "Ag", "Ag", "Ag", "Ag", "Ag", "Ag", "Ag", "Ag", "Ag", "Ag", "Ag", "Ag", "Ag", "Ag", "Ag", "Ag", "Ag", "Ag", "Ag", "Ag", "Ag", "Ag", "Ag", "Ag", "Ag", "Ag", "Ag", "Ag", "V", "Ag", "Ag", "Ag", "Ag", "Ag", "Ag", "Ag", "Ag", "Ag", "Ag", "Ag", "Ag", "Ag", "Ag", "Ag", "Ag", "Ag", "Ag", "Ag", "Ag", "Ag", "Ag"], "cell": [[8.707596, 0.0, 0.0], [0.0, 8.707596, 0.0], [0.0, -0.87076, 22.539511]], "positions": [[0.721753, 5.164554, 16.990791], [2.173839, 0.860463, 18.219222], [0.721743, 3.196094, 18.862777], [2.173794, 5.689356, 19.398275], [0.719247, -0.658082, 20.132725], [2.171193, 1.754393, 20.916871], [0.713824, 4.208964, 21.531961], [2.173603, 6.638848, 22.166158], [0.717586, 1.199605, 0.412428], [2.164656, 3.618169, 1.056819], [0.71639, 6.076454, 1.664047], [2.174869, 8.496629, 2.44282], [0.71748, 2.157288, 3.170461], [2.173138, 4.639283, 3.717293], [0.721354, 6.980545, 4.354149], [2.176214, 2.662851, 5.5866], [2.174248, 7.525426, 16.405344], [0.722265, 1.280357, 15.793791], [2.173846, 3.645902, 15.071171], [0.724037, 6.08329, 14.325239], [2.174599, -0.185161, 13.693332], [0.723338, 2.221904, 13.021045], [2.17414, 4.634619, 12.298691], [0.721148, 7.058549, 11.621254], [2.173311, 0.765131, 10.953761], [0.721879, 3.191533, 10.273649], [2.172486, 5.605076, 9.552699], [0.720601, 8.009062, 8.881642], [2.172361, 1.740922, 8.251645], [0.721563, 4.181384, 7.5004], [2.172606, 6.542979, 6.77467], [0.72302, 0.304731, 6.174348], [3.624583, 5.169638, 16.985988], [5.075327, 0.860463, 18.219222], [3.624583, 3.198822, 18.857579], [5.075372, 5.689356, 19.398275], [3.624583, -0.655909, 20.134934], [5.077973, 1.754393, 20.916871], [3.624583, 4.214159, 21.51688], [5.075564, 6.638848, 22.166158], [3.624583, 1.193285, 0.410305], [5.08451, 3.618169, 1.056819], [3.624583, 6.080587, 1.658889], [5.074297, 8.496629, 2.44282], [3.624583, 2.154873, 3.174751], [5.076028, 4.639283, 3.717293], [3.624583, 6.97292, 4.353349], [5.072952, 2.662851, 5.5866], [5.074918, 7.525426, 16.405344], [3.624583, 1.283527, 15.794575], [5.07532, 3.645902, 15.071171], [3.624583, 6.085831, 14.319152], [5.074567, -0.185161, 13.693332], [3.624583, 2.222466, 13.017563], [5.075026, 4.634619, 12.298691], [3.624583, 7.059802, 11.613639], [5.075855, 0.765131, 10.953761], [3.624583, 3.190374, 10.270027], [5.07668, 5.605076, 9.552699], [3.624583, 8.010361, 8.871719], [5.076805, 1.740922, 8.251645], [3.624583, 4.18266, 7.505038], [5.07656, 6.542979, 6.77467], [3.624583, 0.30522, 6.165784], [6.527413, 5.164554, 16.990791], [7.978381, 0.859496, 18.216402], [6.527423, 3.196094, 18.862777], [7.978381, 5.681562, 19.401131], [6.529919, -0.658082, 20.132725], [7.978381, 1.759885, 20.927839], [6.535343, 4.208964, 21.531961], [7.978381, 6.641129, 22.168285], [6.53158, 1.199605, 0.412428], [7.978381, 3.615429, 1.082364], [6.532776, 6.076454, 1.664047], [7.978381, 8.499307, 2.443633], [6.531686, 2.157288, 3.170461], [7.978381, 4.638103, 3.723199], [6.527812, 6.980545, 4.354149], [7.978381, 2.659308, 5.584464], [7.978381, 7.523038, 16.399395], [6.526901, 1.280357, 15.793791], [7.978381, 3.643439, 15.073729], [6.525129, 6.08329, 14.325239], [7.978381, -0.18487, 13.692745], [6.525829, 2.221904, 13.021045], [7.978381, 4.634554, 12.304935], [6.528019, 7.058549, 11.621254], [7.978381, 0.769028, 10.955557], [6.527287, 3.191533, 10.273649], [7.978381, 5.602764, 9.554996], [6.528565, 8.009062, 8.881642], [7.978381, 1.74219, 8.250858], [6.527603, 4.181384, 7.5004], [7.978381, 6.542962, 6.774924], [6.526146, 0.304731, 6.174348]]}}, {"cell": "Σ9(221) tilt boundary with one V", "site": "in place of one Ag, 0.0 Å from site 5, with like sites only 2.90 Å apart, 11 neighbours at 2.86–2.95 Å and the next at 3.48, +2.8 µB", "energy_from_the_grain_eV": 0.101, "dft_version": "0.2.0", "k_mesh": [4, 4, 2], "energy_eV": -725285.9164967069, "stress_GPa": [[0.919, -0.0, -0.0], [-0.0, -0.1696, -0.0309], [-0.0, -0.0309, 0.0154]], "total_site_moment_bohr_magnetons": 3.12, "start_made_by": "relaxation in the learned potential PET-OMat", "start_angstrom": {"symbols": ["Ag", "Ag", "Ag", "V", "Ag", "Ag", "Ag", "Ag", "Ag", "Ag", "Ag", "Ag", "Ag", "Ag", "Ag", "Ag", "Ag", "Ag", "Ag", "Ag", "Ag", "Ag", "Ag", "Ag", "Ag", "Ag", "Ag", "Ag", "Ag", "Ag", "Ag", "Ag", "Ag", "Ag", "Ag", "Ag", "Ag", "Ag", "Ag", "Ag", "Ag", "Ag", "Ag", "Ag", "Ag", "Ag", "Ag", "Ag", "Ag", "Ag", "Ag", "Ag", "Ag", "Ag", "Ag", "Ag", "Ag", "Ag", "Ag", "Ag", "Ag", "Ag", "Ag", "Ag", "Ag", "Ag", "Ag", "Ag", "Ag", "Ag", "Ag", "Ag", "Ag", "Ag", "Ag", "Ag", "Ag", "Ag", "Ag", "Ag", "Ag", "Ag", "Ag", "Ag", "Ag", "Ag", "Ag", "Ag", "Ag", "Ag", "Ag", "Ag", "Ag", "Ag", "Ag", "Ag"], "cell": [[8.707596, 0.0, 0.0], [0.0, 8.707596, 0.0], [0.0, -0.87076, 22.539511]], "positions": [[0.735367, 5.173659, 17.005556], [2.173317, 0.8791, 18.210387], [0.729824, 3.207526, 18.871336], [2.173317, 5.673013, 19.415071], [0.734223, -0.669933, 20.106991], [2.173317, 1.752198, 20.915416], [0.731784, 4.223008, 21.512088], [2.173317, 6.640007, 22.144936], [0.722175, 1.192059, 0.407764], [2.173317, 3.611634, 1.054824], [0.721354, 6.081318, 1.655608], [2.173317, 8.484613, 2.431735], [0.720457, 2.151381, 3.175012], [2.173317, 4.63743, 3.705431], [0.721893, 6.975687, 4.359249], [2.173317, 2.666101, 5.587367], [2.173317, 7.521181, 16.426184], [0.720473, 1.27528, 15.786455], [2.173317, 3.649828, 15.072284], [0.722454, 6.082179, 14.3269], [2.173317, -0.189673, 13.700641], [0.722086, 2.221193, 13.028344], [2.173317, 4.637098, 12.303655], [0.722639, 7.060215, 11.623694], [2.173317, 0.768302, 10.963397], [0.722282, 3.19132, 10.285188], [2.173317, 5.60833, 9.558568], [0.722387, 8.014703, 8.889232], [2.173317, 1.746902, 8.258323], [0.722831, 4.178573, 7.518041], [2.173317, 6.549877, 6.785379], [0.721883, 0.307171, 6.186188], [3.611267, 5.173659, 17.005556], [5.075723, 0.865059, 18.211108], [3.61681, 3.207526, 18.871336], [5.057679, 5.67519, 19.395994], [3.612411, -0.669933, 20.106991], [5.076377, 1.747581, 20.91436], [3.61485, 4.223008, 21.512088], [5.072918, 6.641732, 22.14799], [3.624459, 1.192059, 0.407764], [5.07513, 3.616335, 1.049488], [3.62528, 6.081318, 1.655608], [5.075417, 8.483953, 2.429771], [3.626177, 2.151381, 3.175012], [5.076317, 4.638502, 3.705795], [3.624741, 6.975687, 4.359249], [5.074892, 2.666768, 5.58815], [5.074552, 7.52093, 16.398481], [3.626161, 1.27528, 15.786455], [5.076829, 3.652828, 15.063987], [3.62418, 6.082179, 14.3269], [5.075755, -0.188642, 13.691816], [3.624548, 2.221193, 13.028344], [5.075537, 4.63863, 12.298935], [3.623995, 7.060215, 11.623694], [5.074914, 0.768435, 10.959871], [3.624352, 3.19132, 10.285188], [5.074943, 5.608615, 9.554836], [3.624247, 8.014703, 8.889232], [5.076082, 1.747873, 8.258589], [3.623803, 4.178573, 7.518041], [5.075409, 6.549984, 6.785208], [3.624751, 0.307171, 6.186188], [6.527115, 5.165163, 16.988198], [7.978507, 0.865059, 18.211108], [6.527115, 3.192184, 18.865284], [7.996551, 5.67519, 19.395994], [6.527115, -0.658364, 20.123647], [7.977854, 1.747581, 20.91436], [6.527115, 4.214398, 21.521013], [7.981312, 6.641732, 22.14799], [6.527115, 1.187693, 0.408122], [7.979101, 3.616335, 1.049488], [6.527115, 6.082663, 1.651507], [7.978813, 8.483953, 2.429771], [6.527115, 2.152336, 3.175241], [7.977913, 4.638502, 3.705795], [6.527115, 6.975314, 4.359835], [7.979338, 2.666768, 5.58815], [7.979678, 7.52093, 16.398481], [6.527115, 1.274604, 15.788431], [7.977402, 3.652828, 15.063987], [6.527115, 6.0846, 14.323625], [7.978475, -0.188642, 13.691816], [6.527115, 2.218704, 13.022897], [7.978693, 4.63863, 12.298935], [6.527115, 7.059707, 11.618335], [7.979316, 0.768435, 10.959871], [6.527115, 3.192759, 10.284069], [7.979287, 5.608615, 9.554836], [6.527115, 8.015571, 8.887345], [7.978148, 1.747873, 8.258589], [6.527115, 4.1789, 7.516731], [7.978821, 6.549984, 6.785208], [6.527115, 0.307781, 6.184864]]}, "relaxed_by_dft_angstrom": {"symbols": ["Ag", "Ag", "Ag", "V", "Ag", "Ag", "Ag", "Ag", "Ag", "Ag", "Ag", "Ag", "Ag", "Ag", "Ag", "Ag", "Ag", "Ag", "Ag", "Ag", "Ag", "Ag", "Ag", "Ag", "Ag", "Ag", "Ag", "Ag", "Ag", "Ag", "Ag", "Ag", "Ag", "Ag", "Ag", "Ag", "Ag", "Ag", "Ag", "Ag", "Ag", "Ag", "Ag", "Ag", "Ag", "Ag", "Ag", "Ag", "Ag", "Ag", "Ag", "Ag", "Ag", "Ag", "Ag", "Ag", "Ag", "Ag", "Ag", "Ag", "Ag", "Ag", "Ag", "Ag", "Ag", "Ag", "Ag", "Ag", "Ag", "Ag", "Ag", "Ag", "Ag", "Ag", "Ag", "Ag", "Ag", "Ag", "Ag", "Ag", "Ag", "Ag", "Ag", "Ag", "Ag", "Ag", "Ag", "Ag", "Ag", "Ag", "Ag", "Ag", "Ag", "Ag", "Ag", "Ag"], "cell": [[8.707596, 0.0, 0.0], [0.0, 8.707596, 0.0], [0.0, -0.87076, 22.539511]], "positions": [[0.727252, 5.159221, 16.988115], [2.173317, 0.854325, 18.221773], [0.727701, 3.201038, 18.859419], [2.173317, 5.705842, 19.399422], [0.724584, -0.64888, 20.13585], [2.173317, 1.76443, 20.914931], [0.731396, 4.227359, 21.508832], [2.173317, 6.64404, 22.163782], [0.723197, 1.197508, 0.410278], [2.173317, 3.61848, 1.062448], [0.720578, 6.076697, 1.660607], [2.173317, 8.489136, 2.443111], [0.720314, 2.142088, 3.180617], [2.173317, 4.634244, 3.722067], [0.721864, 6.971801, 4.356205], [2.173317, 2.66029, 5.587035], [2.173317, 7.513142, 16.42234], [0.722165, 1.279454, 15.796441], [2.173317, 3.642969, 15.06421], [0.721063, 6.084789, 14.324106], [2.173317, -0.184152, 13.704125], [0.720624, 2.22204, 13.02115], [2.173317, 4.637249, 12.300726], [0.722911, 7.062733, 11.622081], [2.173317, 0.770105, 10.959572], [0.721456, 3.19332, 10.274483], [2.173317, 5.607713, 9.555937], [0.723253, 8.013061, 8.881472], [2.173317, 1.74384, 8.253487], [0.723113, 4.1839, 7.504064], [2.173317, 6.545941, 6.776826], [0.721661, 0.30421, 6.172421], [3.619382, 5.159221, 16.988115], [5.07599, 0.859539, 18.21893], [3.618933, 3.201038, 18.859419], [5.061639, 5.689925, 19.388641], [3.62205, -0.64888, 20.13585], [5.079945, 1.761075, 20.915738], [3.615238, 4.227359, 21.508832], [5.073699, 6.640612, 22.156883], [3.623438, 1.197508, 0.410278], [5.076194, 3.614278, 1.057192], [3.626056, 6.076697, 1.660607], [5.075461, 8.486938, 2.437648], [3.62632, 2.142088, 3.180617], [5.076674, 4.63404, 3.718177], [3.62477, 6.971801, 4.356205], [5.075502, 2.664526, 5.58998], [5.073562, 7.519962, 16.412125], [3.624469, 1.279454, 15.796441], [5.079757, 3.643057, 15.067239], [3.625571, 6.084789, 14.324106], [5.07511, -0.185864, 13.698416], [3.62601, 2.22204, 13.02115], [5.076758, 4.63686, 12.302302], [3.623723, 7.062733, 11.622081], [5.074607, 0.76641, 10.955654], [3.625178, 3.19332, 10.274483], [5.074492, 5.607118, 9.555587], [3.623381, 8.013061, 8.881472], [5.075953, 1.743225, 8.253551], [3.623521, 4.1839, 7.504064], [5.075617, 6.546666, 6.779886], [3.624973, 0.30421, 6.172421], [6.527115, 5.165063, 16.987416], [7.97824, 0.859539, 18.21893], [6.527115, 3.196914, 18.857273], [7.992591, 5.689925, 19.388641], [6.527115, -0.662345, 20.123976], [7.974285, 1.761075, 20.915738], [6.527115, 4.223377, 21.513358], [7.980531, 6.640612, 22.156883], [6.527115, 1.186126, 0.405823], [7.978036, 3.614278, 1.057192], [6.527115, 6.076452, 1.656232], [7.978769, 8.486938, 2.437648], [6.527115, 2.1399, 3.181225], [7.977556, 4.63404, 3.718177], [6.527115, 6.971771, 4.355942], [7.978728, 2.664526, 5.58998], [7.980668, 7.519962, 16.412125], [6.527115, 1.277583, 15.797416], [7.974473, 3.643057, 15.067239], [6.527115, 6.086954, 14.327563], [7.97912, -0.185864, 13.698416], [6.527115, 2.216893, 13.016667], [7.977472, 4.63686, 12.302302], [6.527115, 7.060537, 11.620915], [7.979623, 0.76641, 10.955654], [6.527115, 3.192181, 10.274999], [7.979738, 5.607118, 9.555587], [6.527115, 8.012262, 8.879582], [7.978277, 1.743225, 8.253551], [6.527115, 4.183733, 7.507931], [7.978613, 6.546666, 6.779886], [6.527115, 0.305763, 6.170503]]}}, {"cell": "Σ9(221) tilt boundary with one V", "site": "in place of one Ag, 0.1 Å from site 3, with like sites only 2.90 Å apart, 11 neighbours at 2.72–3.37 Å and the next at 3.92, +2.8 µB", "energy_from_the_grain_eV": 0.101, "dft_version": "0.2.0", "k_mesh": [4, 4, 2], "energy_eV": -725285.9159359087, "stress_GPa": [[0.9151, -0.0, -0.0], [-0.0, -0.1439, -0.0238], [-0.0, -0.0238, 0.0261]], "total_site_moment_bohr_magnetons": 3.07, "start_made_by": "relaxation in the learned potential PET-OMat", "start_angstrom": {"symbols": ["Ag", "Ag", "Ag", "Ag", "Ag", "Ag", "Ag", "Ag", "Ag", "Ag", "Ag", "Ag", "Ag", "Ag", "Ag", "Ag", "Ag", "Ag", "Ag", "Ag", "Ag", "Ag", "Ag", "Ag", "Ag", "Ag", "Ag", "Ag", "Ag", "Ag", "Ag", "Ag", "Ag", "Ag", "Ag", "Ag", "Ag", "Ag", "Ag", "Ag", "Ag", "Ag", "Ag", "Ag", "Ag", "Ag", "Ag", "Ag", "Ag", "Ag", "Ag", "Ag", "Ag", "Ag", "Ag", "Ag", "Ag", "Ag", "Ag", "Ag", "Ag", "Ag", "Ag", "V", "Ag", "Ag", "Ag", "Ag", "Ag", "Ag", "Ag", "Ag", "Ag", "Ag", "Ag", "Ag", "Ag", "Ag", "Ag", "Ag", "Ag", "Ag", "Ag", "Ag", "Ag", "Ag", "Ag", "Ag", "Ag", "Ag", "Ag", "Ag", "Ag", "Ag", "Ag", "Ag"], "cell": [[8.707596, 0.0, 0.0], [0.0, 8.707596, 0.0], [0.0, -0.87076, 22.539511]], "positions": [[0.722246, 5.164425, 16.987602], [2.173777, 0.85626, 18.213339], [0.722161, 3.190926, 18.870101], [2.172956, 5.672311, 19.403931], [0.722254, -0.657571, 20.139227], [2.172808, 1.745981, 20.921399], [0.720873, 4.209531, 21.528977], [2.173338, 6.638063, 22.169349], [0.724393, 1.184256, 0.423884], [2.175088, 3.609896, 1.059905], [0.721068, 6.076049, 1.664286], [2.177594, 8.483516, 2.457897], [0.717696, 2.146404, 3.183506], [2.173862, 4.631519, 3.708236], [0.727364, 6.969832, 4.370189], [2.174666, 2.653896, 5.590063], [2.173924, 7.523027, 16.386588], [0.723232, 1.2801, 15.787249], [2.173421, 3.653932, 15.054314], [0.722981, 6.08409, 14.31606], [2.173942, -0.182347, 13.684198], [0.722129, 2.224809, 13.017807], [2.173875, 4.643611, 12.28622], [0.722987, 7.065975, 11.614409], [2.173705, 0.774292, 10.952691], [0.723246, 3.197465, 10.27443], [2.175881, 5.616925, 9.54695], [0.721351, 8.020184, 8.8847], [2.17995, 1.739873, 8.240312], [0.721773, 4.184768, 7.513145], [2.183317, 6.575889, 6.787795], [0.738591, 0.309942, 6.180141], [3.624583, 5.163653, 16.987998], [5.075389, 0.85626, 18.213339], [3.624583, 3.190426, 18.870305], [5.07621, 5.672311, 19.403931], [3.624583, -0.658397, 20.140359], [5.076358, 1.745981, 20.921399], [3.624583, 4.212592, 21.526197], [5.075828, 6.638063, 22.169349], [3.624583, 1.187601, 0.424175], [5.074078, 3.609896, 1.059905], [3.624583, 6.075901, 1.664323], [5.071572, 8.483516, 2.457897], [3.624583, 2.131775, 3.204572], [5.075304, 4.631519, 3.708236], [3.624583, 6.977274, 4.378487], [5.0745, 2.653896, 5.590063], [5.075243, 7.523027, 16.386588], [3.624583, 1.280918, 15.785437], [5.075745, 3.653932, 15.054314], [3.624583, 6.083466, 14.315319], [5.075224, -0.182347, 13.684198], [3.624583, 2.226862, 13.015012], [5.075291, 4.643611, 12.28622], [3.624583, 7.067674, 11.610054], [5.075461, 0.774292, 10.952691], [3.624583, 3.197335, 10.268754], [5.073285, 5.616925, 9.54695], [3.624583, 8.035143, 8.856], [5.069216, 1.739873, 8.240312], [3.624583, 4.183384, 7.504094], [5.065849, 6.575889, 6.787795], [3.624583, 0.326358, 6.150802], [6.52692, 5.164425, 16.987602], [7.978381, 0.85703, 18.211956], [6.527005, 3.190926, 18.870101], [7.978381, 5.671825, 19.403513], [6.526912, -0.657571, 20.139227], [7.978381, 1.743968, 20.921398], [6.528293, 4.209531, 21.528977], [7.978381, 6.63674, 22.164522], [6.524773, 1.184256, 0.423884], [7.978381, 3.606194, 1.061918], [6.528098, 6.076049, 1.664286], [7.978381, 8.473576, 2.441953], [6.53147, 2.146404, 3.183506], [7.978381, 4.639977, 3.71992], [6.521802, 6.969832, 4.370189], [7.978381, 2.665779, 5.594437], [7.978381, 7.522412, 16.387344], [6.525934, 1.2801, 15.787249], [7.978381, 3.651955, 15.057884], [6.526185, 6.08409, 14.31606], [7.978381, -0.182724, 13.687141], [6.527037, 2.224809, 13.017807], [7.978381, 4.641996, 12.292716], [6.526179, 7.065975, 11.614409], [7.978381, 0.77404, 10.953516], [6.52592, 3.197465, 10.27443], [7.978381, 5.615302, 9.552424], [6.527815, 8.020184, 8.8847], [7.978381, 1.749028, 8.259104], [6.527393, 4.184768, 7.513145], [7.978381, 6.553459, 6.787358], [6.510576, 0.309942, 6.180141]]}, "relaxed_by_dft_angstrom": {"symbols": ["Ag", "Ag", "Ag", "Ag", "Ag", "Ag", "Ag", "Ag", "Ag", "Ag", "Ag", "Ag", "Ag", "Ag", "Ag", "Ag", "Ag", "Ag", "Ag", "Ag", "Ag", "Ag", "Ag", "Ag", "Ag", "Ag", "Ag", "Ag", "Ag", "Ag", "Ag", "Ag", "Ag", "Ag", "Ag", "Ag", "Ag", "Ag", "Ag", "Ag", "Ag", "Ag", "Ag", "Ag", "Ag", "Ag", "Ag", "Ag", "Ag", "Ag", "Ag", "Ag", "Ag", "Ag", "Ag", "Ag", "Ag", "Ag", "Ag", "Ag", "Ag", "Ag", "Ag", "V", "Ag", "Ag", "Ag", "Ag", "Ag", "Ag", "Ag", "Ag", "Ag", "Ag", "Ag", "Ag", "Ag", "Ag", "Ag", "Ag", "Ag", "Ag", "Ag", "Ag", "Ag", "Ag", "Ag", "Ag", "Ag", "Ag", "Ag", "Ag", "Ag", "Ag", "Ag", "Ag"], "cell": [[8.707596, 0.0, 0.0], [0.0, 8.707596, 0.0], [0.0, -0.87076, 22.539511]], "positions": [[0.722465, 5.169038, 16.988565], [2.174247, 0.853255, 18.220318], [0.722528, 3.19301, 18.85618], [2.172346, 5.683303, 19.400322], [0.721042, -0.661919, 20.134199], [2.172506, 1.747379, 20.916103], [0.721368, 4.21265, 21.521776], [2.172004, 6.639401, 22.172526], [0.722756, 1.182245, 0.42057], [2.174909, 3.605703, 1.055279], [0.72074, 6.077362, 1.665721], [2.180167, 8.486189, 2.469782], [0.718009, 2.13743, 3.185348], [2.166566, 4.623303, 3.697183], [0.730318, 6.969682, 4.372329], [2.160838, 2.683569, 5.594745], [2.173936, 7.527214, 16.397734], [0.723088, 1.286127, 15.79599], [2.173269, 3.649681, 15.069522], [0.723219, 6.088938, 14.321691], [2.174994, -0.180242, 13.690506], [0.722722, 2.225578, 13.019622], [2.17473, 4.640655, 12.297216], [0.723209, 7.065726, 11.6176], [2.17388, 0.771141, 10.948526], [0.723925, 3.195954, 10.274747], [2.177379, 5.614032, 9.553443], [0.723177, 8.015626, 8.878251], [2.182232, 1.734689, 8.23276], [0.719952, 4.188465, 7.518617], [2.180904, 6.565361, 6.781489], [0.724984, 0.314137, 6.174895], [3.624583, 5.169221, 16.989951], [5.074919, 0.853255, 18.220318], [3.624583, 3.191499, 18.853442], [5.07682, 5.683303, 19.400322], [3.624583, -0.662987, 20.138534], [5.07666, 1.747379, 20.916103], [3.624583, 4.21379, 21.511367], [5.077162, 6.639401, 22.172526], [3.624583, 1.186432, 0.423133], [5.074257, 3.605703, 1.055279], [3.624583, 6.070986, 1.650988], [5.068999, 8.486189, 2.469782], [3.624583, 2.125896, 3.213746], [5.0826, 4.623303, 3.697183], [3.624583, 6.924136, 4.357099], [5.088328, 2.683569, 5.594745], [5.07523, 7.527214, 16.397734], [3.624583, 1.28712, 15.795423], [5.075897, 3.649681, 15.069522], [3.624583, 6.086757, 14.320948], [5.074172, -0.180242, 13.690506], [3.624583, 2.226612, 13.017162], [5.074436, 4.640655, 12.297216], [3.624583, 7.067945, 11.610531], [5.075286, 0.771141, 10.948526], [3.624583, 3.191501, 10.266937], [5.071787, 5.614032, 9.553443], [3.624583, 8.032083, 8.841729], [5.066934, 1.734689, 8.23276], [3.624583, 4.190728, 7.505529], [5.068262, 6.565361, 6.781489], [3.624583, 0.332741, 6.069294], [6.526701, 5.169038, 16.988565], [7.978381, 0.857611, 18.217082], [6.526638, 3.19301, 18.85618], [7.978381, 5.680387, 19.400199], [6.528124, -0.661919, 20.134199], [7.978381, 1.747894, 20.91682], [6.527798, 4.21265, 21.521776], [7.978381, 6.637341, 22.168646], [6.526411, 1.182245, 0.42057], [7.978381, 3.608214, 1.064415], [6.528426, 6.077362, 1.665721], [7.978381, 8.477593, 2.454349], [6.531157, 2.13743, 3.185348], [7.978381, 4.64055, 3.728135], [6.518848, 6.969682, 4.372329], [7.978381, 2.673828, 5.597665], [7.978381, 7.526188, 16.40259], [6.526078, 1.286127, 15.79599], [7.978381, 3.648196, 15.072398], [6.525947, 6.088938, 14.321691], [7.978381, -0.180396, 13.694866], [6.526444, 2.225578, 13.019622], [7.978381, 4.640057, 12.305004], [6.525957, 7.065726, 11.6176], [7.978381, 0.771983, 10.955276], [6.525241, 3.195954, 10.274747], [7.978381, 5.612791, 9.561004], [6.525989, 8.015626, 8.878251], [7.978381, 1.744535, 8.260562], [6.529214, 4.188465, 7.518617], [7.978381, 6.547584, 6.784862], [6.524182, 0.314137, 6.174895]]}}, {"cell": "clean Σ5(100) twist boundary", "dft_version": "0.2.0", "k_mesh": [4, 4, 2], "energy_eV": -760389.0121489483, "stress_GPa": [[1.06, -0.0286, 0.0035], [-0.0286, 1.1029, 0.0017], [0.0035, 0.0017, 0.3469]], "total_site_moment_bohr_magnetons": 0.0, "start_made_by": "relaxation in the learned potential PET-OMat", "start_angstrom": {"symbols": ["Ag", "Ag", "Ag", "Ag", "Ag", "Ag", "Ag", "Ag", "Ag", "Ag", "Ag", "Ag", "Ag", "Ag", "Ag", "Ag", "Ag", "Ag", "Ag", "Ag", "Ag", "Ag", "Ag", "Ag", "Ag", "Ag", "Ag", "Ag", "Ag", "Ag", "Ag", "Ag", "Ag", "Ag", "Ag", "Ag", "Ag", "Ag", "Ag", "Ag", "Ag", "Ag", "Ag", "Ag", "Ag", "Ag", "Ag", "Ag", "Ag", "Ag", "Ag", "Ag", "Ag", "Ag", "Ag", "Ag", "Ag", "Ag", "Ag", "Ag", "Ag", "Ag", "Ag", "Ag", "Ag", "Ag", "Ag", "Ag", "Ag", "Ag", "Ag", "Ag", "Ag", "Ag", "Ag", "Ag", "Ag", "Ag", "Ag", "Ag", "Ag", "Ag", "Ag", "Ag", "Ag", "Ag", "Ag", "Ag", "Ag", "Ag", "Ag", "Ag", "Ag", "Ag", "Ag", "Ag", "Ag", "Ag", "Ag", "Ag"], "cell": [[8.707596, -2.902532, 0.0], [2.902532, 8.707596, 0.0], [2.322026, 1.161013, 21.199068]], "positions": [[11.021211, 4.079211, 16.88076], [5.206446, 4.1582, 17.155065], [5.296016, 6.994522, 17.153913], [2.237293, 1.16633, 17.154943], [11.03289, 1.100667, 17.155405], [12.455213, 5.500447, 19.139728], [6.668747, 5.534104, 19.210138], [9.589259, 2.657854, 19.149111], [3.795747, 2.606174, 19.139265], [3.732892, 5.552141, 19.139755], [-0.008127, 0.016319, 0.010571], [8.709951, 0.014754, 0.010355], [8.705249, 2.922838, 0.026208], [5.210651, 4.075877, 21.194002], [2.883923, 5.822948, 0.010787], [1.460686, 1.498269, 2.080482], [10.183007, 1.446574, 2.080454], [10.120153, 4.392542, 2.080945], [4.32664, 4.340861, 2.071099], [7.247153, 1.464612, 2.010072], [2.894688, 2.919504, 4.33945], [2.883009, 5.898048, 4.064805], [11.678606, 5.832385, 4.065267], [8.619883, 0.004194, 4.066297], [8.709453, 2.840515, 4.065145], [4.288993, 7.327638, 14.664679], [9.570921, -0.274099, 14.938984], [9.044216, 3.734495, 14.664339], [11.366513, 2.102775, 14.664801], [4.868726, 3.152712, 14.665831], [9.279566, 1.719918, 12.680479], [2.859581, 2.92118, 12.670633], [11.018485, 4.080808, 12.609606], [4.670999, 5.236505, 12.680016], [12.765568, 6.440314, 12.679989], [11.311748, 2.048092, 10.610105], [4.931215, 3.218429, 10.609889], [4.352328, 7.274881, 10.625742], [9.563571, -0.276166, 10.594468], [8.984685, 3.780286, 10.610321], [4.636334, 5.278797, 8.539731], [1.150331, 0.558401, 8.540221], [9.2449, 1.762211, 8.540194], [2.897414, 2.917907, 8.610604], [11.056318, 4.077535, 8.549577], [9.626907, -0.328923, 6.555531], [9.047174, 3.846004, 6.554378], [2.549387, 4.89594, 6.555409], [4.871683, 3.26422, 6.555871], [4.344979, 7.272814, 6.281226], [5.216147, 1.176679, 16.88076], [11.01151, 7.060732, 17.155065], [8.198548, 1.189458, 17.153913], [8.042357, 4.068862, 17.154943], [8.130358, 6.905731, 17.155405], [6.650149, 2.597915, 19.139728], [9.571279, -0.27096, 19.210138], [6.686728, 8.462918, 19.149111], [9.600811, 5.508705, 19.139265], [6.635424, -0.252923, 19.139755], [5.796937, 2.918851, 0.010571], [5.807419, 5.819818, 0.010355], [2.900185, 0.020306, 0.026208], [11.015715, 6.978409, 21.194002], [5.786455, 0.017884, 0.010787], [7.26575, 4.400801, 2.080482], [7.280476, 7.251638, 2.080454], [4.315089, 1.49001, 2.080945], [7.229172, -1.464203, 2.071099], [4.344621, 7.269675, 2.010072], [8.699752, 5.822036, 4.33945], [5.785541, 0.092984, 4.064805], [5.873543, 2.929853, 4.065267], [5.717351, 5.809258, 4.066297], [2.904389, -0.062016, 4.065145], [7.191525, 1.522574, 14.664679], [6.668389, 5.530965, 14.938984], [3.239152, 0.831964, 14.664339], [8.463981, 7.907839, 14.664801], [10.673789, 6.055243, 14.665831], [6.377034, 7.524982, 12.680479], [8.664645, 5.823712, 12.670633], [5.213421, 1.178276, 12.609606], [7.573531, -0.568559, 12.680016], [6.960504, 3.537782, 12.679989], [5.506684, -0.85444, 10.610105], [10.736278, 6.120961, 10.609889], [7.25486, 1.469817, 10.625742], [6.661039, 5.528898, 10.594468], [3.179621, 0.877754, 10.610321], [7.538866, -0.526266, 8.539731], [6.955395, 3.460933, 8.540221], [6.342368, 7.567275, 8.540194], [8.702478, 5.820439, 8.610604], [5.251254, 1.175003, 8.549577], [6.724375, 5.476141, 6.555531], [3.24211, 0.943472, 6.554378], [5.451919, -0.909124, 6.555409], [10.676747, 6.166752, 6.555871], [7.247511, 1.46775, 6.281226]]}, "relaxed_by_dft_angstrom": {"symbols": ["Ag", "Ag", "Ag", "Ag", "Ag", "Ag", "Ag", "Ag", "Ag", "Ag", "Ag", "Ag", "Ag", "Ag", "Ag", "Ag", "Ag", "Ag", "Ag", "Ag", "Ag", "Ag", "Ag", "Ag", "Ag", "Ag", "Ag", "Ag", "Ag", "Ag", "Ag", "Ag", "Ag", "Ag", "Ag", "Ag", "Ag", "Ag", "Ag", "Ag", "Ag", "Ag", "Ag", "Ag", "Ag", "Ag", "Ag", "Ag", "Ag", "Ag", "Ag", "Ag", "Ag", "Ag", "Ag", "Ag", "Ag", "Ag", "Ag", "Ag", "Ag", "Ag", "Ag", "Ag", "Ag", "Ag", "Ag", "Ag", "Ag", "Ag", "Ag", "Ag", "Ag", "Ag", "Ag", "Ag", "Ag", "Ag", "Ag", "Ag", "Ag", "Ag", "Ag", "Ag", "Ag", "Ag", "Ag", "Ag", "Ag", "Ag", "Ag", "Ag", "Ag", "Ag", "Ag", "Ag", "Ag", "Ag", "Ag", "Ag"], "cell": [[8.707596, -2.902532, 0.0], [2.902532, 8.707596, 0.0], [2.322026, 1.161013, 21.199068]], "positions": [[11.021211, 4.079211, 16.88076], [5.206446, 4.1582, 17.155065], [5.296016, 6.994522, 17.153913], [2.237293, 1.16633, 17.154943], [11.03289, 1.100667, 17.155405], [12.455213, 5.500447, 19.139728], [6.668747, 5.534104, 19.210138], [9.58926, 2.657854, 19.149111], [3.795747, 2.606173, 19.139265], [3.732892, 5.552141, 19.139755], [-0.008127, 0.016319, 0.010571], [8.709951, 0.014754, 0.010355], [8.705249, 2.922838, 0.026208], [5.210651, 4.075877, 21.194002], [2.883923, 5.822948, 0.010787], [1.460686, 1.498269, 2.080482], [10.183007, 1.446574, 2.080455], [10.120153, 4.392542, 2.080945], [4.32664, 4.340861, 2.071099], [7.247153, 1.464611, 2.010072], [2.894688, 2.919504, 4.33945], [2.883009, 5.898048, 4.064805], [11.678607, 5.832385, 4.065267], [8.619883, 0.004194, 4.066297], [8.709453, 2.840515, 4.065145], [4.288993, 7.327638, 14.664679], [9.570921, -0.274099, 14.938984], [9.044217, 3.734495, 14.664339], [11.366513, 2.102775, 14.664801], [4.868726, 3.152711, 14.665831], [9.279566, 1.719918, 12.680479], [2.859581, 2.92118, 12.670633], [11.018485, 4.080808, 12.609606], [4.670999, 5.236505, 12.680016], [12.765568, 6.440314, 12.679989], [11.311748, 2.048092, 10.610105], [4.931215, 3.218429, 10.609889], [4.352328, 7.274881, 10.625742], [9.563571, -0.276166, 10.594468], [8.984685, 3.780286, 10.610321], [4.636334, 5.278797, 8.539731], [1.150331, 0.558401, 8.540221], [9.2449, 1.762211, 8.540194], [2.897414, 2.917907, 8.610604], [11.056318, 4.077535, 8.549577], [9.626907, -0.328923, 6.555531], [9.047174, 3.846004, 6.554379], [2.549387, 4.89594, 6.555409], [4.871683, 3.26422, 6.555871], [4.344979, 7.272814, 6.281226], [5.216147, 1.176679, 16.88076], [11.01151, 7.060732, 17.155065], [8.198548, 1.189458, 17.153913], [8.042357, 4.068862, 17.154943], [8.130358, 6.905731, 17.155405], [6.650149, 2.597915, 19.139728], [9.571279, -0.27096, 19.210138], [6.686728, 8.462918, 19.149111], [9.600811, 5.508705, 19.139265], [6.635424, -0.252923, 19.139755], [5.796937, 2.918851, 0.010571], [5.807419, 5.819818, 0.010355], [2.900185, 0.020306, 0.026208], [11.015715, 6.978409, 21.194002], [5.786455, 0.017884, 0.010787], [7.26575, 4.400801, 2.080482], [7.280475, 7.251638, 2.080455], [4.315089, 1.49001, 2.080945], [7.229172, -1.464203, 2.071099], [4.344621, 7.269675, 2.010072], [8.699752, 5.822036, 4.33945], [5.785541, 0.092984, 4.064805], [5.873543, 2.929853, 4.065267], [5.717351, 5.809258, 4.066297], [2.904389, -0.062017, 4.065145], [7.191525, 1.522574, 14.664679], [6.668389, 5.530965, 14.938984], [3.239153, 0.831963, 14.664339], [8.463981, 7.907839, 14.664801], [10.67379, 6.055243, 14.665831], [6.377034, 7.524982, 12.680479], [8.664645, 5.823712, 12.670633], [5.213421, 1.178276, 12.609606], [7.573531, -0.568559, 12.680016], [6.960504, 3.537782, 12.679989], [5.506684, -0.85444, 10.610105], [10.736279, 6.120961, 10.609889], [7.25486, 1.469817, 10.625742], [6.661039, 5.528898, 10.594468], [3.179621, 0.877754, 10.610321], [7.538866, -0.526267, 8.539731], [6.955395, 3.460933, 8.540221], [6.342368, 7.567275, 8.540194], [8.702478, 5.820439, 8.610604], [5.251254, 1.175003, 8.549577], [6.724375, 5.476141, 6.555531], [3.24211, 0.943472, 6.554379], [5.451919, -0.909124, 6.555409], [10.676747, 6.166752, 6.555871], [7.247511, 1.46775, 6.281226]]}}, {"cell": "Σ5(100) twist boundary with one V", "site": "in place of one Ag, 0.0 Å from site 3, with like sites only 2.85 Å apart, 12 neighbours at 2.84–3.03 Å and the next at 4.04, +2.8 µB", "energy_from_the_grain_eV": -0.056, "dft_version": "0.2.0", "k_mesh": [4, 4, 2], "energy_eV": -755701.1213733954, "stress_GPa": [[1.165, -0.0265, 0.004], [-0.0265, 1.1693, -0.017], [0.004, -0.017, 0.3615]], "total_site_moment_bohr_magnetons": 2.92, "start_made_by": "relaxation in the learned potential PET-OMat", "start_angstrom": {"symbols": ["Ag", "Ag", "Ag", "Ag", "Ag", "Ag", "Ag", "Ag", "Ag", "Ag", "Ag", "Ag", "Ag", "Ag", "Ag", "Ag", "Ag", "Ag", "Ag", "Ag", "Ag", "Ag", "Ag", "Ag", "Ag", "Ag", "Ag", "Ag", "Ag", "Ag", "Ag", "Ag", "Ag", "Ag", "Ag", "Ag", "Ag", "Ag", "Ag", "Ag", "Ag", "Ag", "Ag", "Ag", "Ag", "Ag", "Ag", "Ag", "Ag", "Ag", "Ag", "Ag", "Ag", "Ag", "Ag", "Ag", "Ag", "Ag", "Ag", "Ag", "Ag", "Ag", "Ag", "Ag", "Ag", "Ag", "Ag", "Ag", "Ag", "Ag", "Ag", "Ag", "Ag", "Ag", "Ag", "Ag", "Ag", "Ag", "Ag", "Ag", "Ag", "V", "Ag", "Ag", "Ag", "Ag", "Ag", "Ag", "Ag", "Ag", "Ag", "Ag", "Ag", "Ag", "Ag", "Ag", "Ag", "Ag", "Ag", "Ag"], "cell": [[8.707596, -2.902532, 0.0], [2.902532, 8.707596, 0.0], [2.322026, 1.161013, 21.199068]], "positions": [[11.023514, 4.086087, 16.880965], [5.212085, 4.174672, 17.152863], [5.301894, 7.010465, 17.150001], [2.242054, 1.181507, 17.154772], [11.037283, 1.114937, 17.156642], [12.459325, 5.514023, 19.140169], [6.673843, 5.549354, 19.208423], [9.593298, 2.67309, 19.148525], [3.800543, 2.620258, 19.140967], [3.738672, 5.5663, 19.139706], [-0.003393, 0.02804, 0.012082], [8.71394, 0.029152, 0.012189], [8.709752, 2.936519, 0.029661], [5.215873, 4.089552, 21.195965], [2.888942, 5.835902, 0.012117], [1.464038, 1.511289, 2.08389], [10.187811, 1.459486, 2.085651], [10.125801, 4.404858, 2.087131], [4.330008, 4.353625, 2.077061], [7.249519, 1.477096, 2.015063], [2.896888, 2.925868, 4.348529], [2.885879, 5.908968, 4.076084], [11.681619, 5.847286, 4.074654], [8.624451, 0.018936, 4.073448], [8.711096, 2.853124, 4.06941], [4.284181, 7.317585, 14.663037], [9.570161, -0.274078, 14.939014], [9.025015, 3.749018, 14.647533], [11.353259, 2.102382, 14.66101], [4.860052, 3.149166, 14.670709], [9.27301, 1.709845, 12.686098], [2.856416, 2.913751, 12.67749], [11.000513, 4.086449, 12.615953], [4.665766, 5.231392, 12.685489], [12.764931, 6.433637, 12.689205], [11.306365, 2.043179, 10.621894], [4.929327, 3.214369, 10.619517], [4.350143, 7.269104, 10.635873], [9.559518, -0.285553, 10.603906], [8.97441, 3.781993, 10.630887], [4.632869, 5.274108, 8.551055], [1.148423, 0.549972, 8.553329], [9.241543, 1.752988, 8.550926], [2.894547, 2.912706, 8.622797], [11.053425, 4.067681, 8.559441], [9.624991, -0.342754, 6.563685], [9.042768, 3.839959, 6.567232], [2.542823, 4.889168, 6.562484], [4.868395, 3.259817, 6.567909], [4.344876, 7.270618, 6.289448], [5.220387, 1.187707, 16.877628], [11.018016, 7.070885, 17.153036], [8.205577, 1.20562, 17.149601], [8.050431, 4.086232, 17.153704], [8.136459, 6.923333, 17.154673], [6.656353, 2.613447, 19.137409], [9.575944, -0.257713, 19.210553], [6.692586, 8.476736, 19.147223], [9.605726, 5.524248, 19.141148], [6.641732, -0.237943, 19.137748], [5.80042, 2.933223, 0.014358], [5.812057, 5.833851, 0.013315], [2.905543, 0.03437, 0.027293], [11.020409, 6.992941, 21.198874], [5.791259, 0.032076, 0.011255], [7.268987, 4.413712, 2.085467], [7.284832, 7.266544, 2.085265], [4.318901, 1.50269, 2.087048], [7.234276, -1.450467, 2.076437], [4.347535, 7.282513, 2.014115], [8.702377, 5.830367, 4.346298], [5.787174, 0.104098, 4.075656], [5.876138, 2.943197, 4.075008], [5.721938, 5.823076, 4.071552], [2.90468, -0.049908, 4.07127], [7.182687, 1.513947, 14.662714], [6.700618, 5.538348, 14.911715], [3.239186, 0.815116, 14.666794], [8.464143, 7.879496, 14.645178], [10.655852, 6.047658, 14.660981], [6.391253, 7.505219, 12.684983], [8.667324, 5.810099, 12.672356], [5.209541, 1.174983, 12.614719], [7.562755, -0.590723, 12.683588], [6.962857, 3.547958, 12.687258], [5.509375, -0.872594, 10.63406], [10.719486, 6.107823, 10.631133], [7.252349, 1.463218, 10.634309], [6.670104, 5.527733, 10.614956], [3.178237, 0.870138, 10.620577], [7.53776, -0.533855, 8.548181], [6.951592, 3.455831, 8.54932], [6.341586, 7.561393, 8.548497], [8.698969, 5.814654, 8.620952], [5.250909, 1.168341, 8.563074], [6.721725, 5.469622, 6.563752], [3.24403, 0.938626, 6.566771], [5.451739, -0.914381, 6.564885], [10.674173, 6.155552, 6.569456], [7.247638, 1.466059, 6.28948]]}, "relaxed_by_dft_angstrom": {"symbols": ["Ag", "Ag", "Ag", "Ag", "Ag", "Ag", "Ag", "Ag", "Ag", "Ag", "Ag", "Ag", "Ag", "Ag", "Ag", "Ag", "Ag", "Ag", "Ag", "Ag", "Ag", "Ag", "Ag", "Ag", "Ag", "Ag", "Ag", "Ag", "Ag", "Ag", "Ag", "Ag", "Ag", "Ag", "Ag", "Ag", "Ag", "Ag", "Ag", "Ag", "Ag", "Ag", "Ag", "Ag", "Ag", "Ag", "Ag", "Ag", "Ag", "Ag", "Ag", "Ag", "Ag", "Ag", "Ag", "Ag", "Ag", "Ag", "Ag", "Ag", "Ag", "Ag", "Ag", "Ag", "Ag", "Ag", "Ag", "Ag", "Ag", "Ag", "Ag", "Ag", "Ag", "Ag", "Ag", "Ag", "Ag", "Ag", "Ag", "Ag", "Ag", "V", "Ag", "Ag", "Ag", "Ag", "Ag", "Ag", "Ag", "Ag", "Ag", "Ag", "Ag", "Ag", "Ag", "Ag", "Ag", "Ag", "Ag", "Ag"], "cell": [[8.707596, -2.902532, 0.0], [2.902532, 8.707596, 0.0], [2.322026, 1.161013, 21.199068]], "positions": [[11.024763, 4.0869, 16.880349], [5.207973, 4.17412, 17.154121], [5.293987, 7.013722, 17.156111], [2.239997, 1.181618, 17.158195], [11.034798, 1.119975, 17.158994], [12.455775, 5.518099, 19.145487], [6.670745, 5.548487, 19.214607], [9.593597, 2.672706, 19.156454], [3.79606, 2.620634, 19.142275], [3.738982, 5.565568, 19.145579], [-0.004641, 0.02785, 0.014338], [8.714032, 0.027124, 0.015198], [8.711689, 2.936645, 0.030871], [5.213136, 4.089156, 21.199736], [2.887465, 5.837604, 0.014215], [1.463668, 1.507383, 2.081288], [10.186098, 1.459443, 2.086582], [10.127888, 4.403881, 2.091743], [4.331424, 4.353972, 2.072843], [7.25026, 1.476921, 2.012087], [2.897204, 2.924213, 4.348968], [2.890516, 5.903419, 4.073144], [11.680066, 5.84634, 4.074085], [8.627551, 0.016755, 4.070778], [8.713968, 2.85289, 4.072455], [4.290905, 7.318268, 14.667506], [9.570124, -0.269507, 14.94881], [9.030636, 3.740653, 14.66299], [11.361094, 2.100276, 14.665639], [4.865157, 3.149469, 14.676046], [9.277109, 1.717829, 12.686948], [2.857514, 2.914237, 12.676018], [11.012297, 4.084024, 12.614583], [4.67315, 5.230183, 12.685541], [12.758371, 6.43622, 12.688686], [11.309516, 2.044053, 10.618067], [4.928902, 3.21287, 10.61572], [4.350743, 7.270234, 10.629958], [9.557996, -0.283232, 10.601834], [8.980107, 3.774735, 10.620258], [4.629829, 5.271508, 8.540802], [1.151909, 0.553982, 8.543605], [9.243881, 1.749428, 8.541843], [2.893957, 2.912983, 8.616937], [11.054303, 4.070095, 8.557374], [9.623011, -0.34253, 6.553727], [9.044987, 3.838467, 6.562067], [2.542766, 4.892066, 6.554071], [4.87216, 3.259834, 6.558677], [4.346226, 7.27056, 6.280242], [5.217805, 1.190805, 16.88238], [11.011913, 7.073065, 17.156554], [8.203493, 1.210766, 17.154928], [8.051848, 4.088725, 17.160348], [8.130136, 6.928367, 17.162485], [6.653507, 2.61713, 19.141852], [9.573775, -0.257984, 19.218182], [6.690603, 8.476376, 19.155123], [9.604032, 5.525291, 19.145259], [6.643367, -0.236949, 19.142974], [5.800771, 2.933081, 0.015751], [5.813271, 5.831929, 0.014684], [2.906004, 0.034611, 0.025287], [11.019261, 6.99215, 21.207219], [5.789556, 0.033444, 0.0132], [7.271112, 4.409591, 2.087858], [7.282444, 7.265317, 2.086209], [4.320172, 1.501096, 2.086944], [7.23344, -1.450312, 2.075825], [4.349405, 7.28206, 2.010685], [8.70364, 5.827193, 4.352809], [5.787762, 0.097867, 4.074024], [5.873401, 2.939267, 4.072089], [5.726087, 5.819121, 4.071062], [2.904667, -0.04816, 4.069135], [7.187383, 1.510734, 14.669436], [6.686974, 5.533351, 14.933687], [3.234541, 0.822024, 14.672462], [8.460824, 7.885538, 14.659632], [10.669611, 6.053481, 14.670946], [6.382523, 7.511261, 12.686028], [8.671194, 5.809765, 12.664524], [5.207203, 1.168611, 12.613633], [7.562404, -0.578286, 12.683207], [6.9613, 3.53279, 12.686932], [5.504455, -0.866917, 10.623505], [10.725823, 6.113963, 10.620409], [7.251704, 1.463064, 10.628571], [6.663392, 5.522128, 10.609331], [3.175493, 0.868318, 10.615949], [7.535402, -0.533683, 8.54262], [6.953305, 3.455232, 8.545139], [6.340921, 7.557897, 8.544299], [8.697872, 5.813856, 8.619791], [5.246673, 1.171373, 8.55581], [6.720192, 5.469102, 6.55861], [3.246758, 0.935859, 6.55737], [5.452878, -0.913062, 6.559606], [10.677115, 6.154283, 6.564006], [7.247024, 1.465335, 6.280692]]}}, {"cell": "Σ5(100) twist boundary with one V", "site": "in place of one Ag, 0.0 Å from site 2, 12 neighbours at 2.99–3.02 Å and the next at 4.03, +3.0 µB", "energy_from_the_grain_eV": 0.049, "dft_version": "0.2.0", "k_mesh": [4, 4, 2], "energy_eV": -755701.0170788489, "stress_GPa": [[1.1019, -0.0256, -0.0046], [-0.0256, 1.1409, 0.0033], [-0.0046, 0.0033, 0.3207]], "total_site_moment_bohr_magnetons": 3.09, "start_made_by": "relaxation in the learned potential PET-OMat", "start_angstrom": {"symbols": ["Ag", "Ag", "Ag", "Ag", "Ag", "Ag", "Ag", "Ag", "Ag", "Ag", "Ag", "Ag", "Ag", "Ag", "Ag", "Ag", "Ag", "Ag", "Ag", "Ag", "Ag", "Ag", "Ag", "Ag", "Ag", "Ag", "Ag", "Ag", "Ag", "Ag", "Ag", "Ag", "Ag", "Ag", "Ag", "Ag", "Ag", "Ag", "Ag", "Ag", "Ag", "Ag", "Ag", "Ag", "Ag", "Ag", "Ag", "Ag", "Ag", "Ag", "V", "Ag", "Ag", "Ag", "Ag", "Ag", "Ag", "Ag", "Ag", "Ag", "Ag", "Ag", "Ag", "Ag", "Ag", "Ag", "Ag", "Ag", "Ag", "Ag", "Ag", "Ag", "Ag", "Ag", "Ag", "Ag", "Ag", "Ag", "Ag", "Ag", "Ag", "Ag", "Ag", "Ag", "Ag", "Ag", "Ag", "Ag", "Ag", "Ag", "Ag", "Ag", "Ag", "Ag", "Ag", "Ag", "Ag", "Ag", "Ag", "Ag"], "cell": [[8.707596, -2.902532, 0.0], [2.902532, 8.707596, 0.0], [2.322026, 1.161013, 21.199068]], "positions": [[11.022601, 4.086835, 16.884315], [5.211607, 4.159657, 17.159385], [5.303482, 7.017307, 17.151768], [2.251526, 1.185462, 17.164452], [11.041336, 1.109627, 17.159394], [12.453059, 5.515678, 19.137561], [6.669038, 5.546108, 19.21344], [9.595156, 2.667293, 19.149321], [3.803014, 2.613869, 19.134783], [3.738321, 5.570123, 19.137299], [-0.008082, 0.02652, 0.012143], [8.712097, 0.027072, 0.009304], [8.707417, 2.934893, 0.027526], [5.211142, 4.089216, 21.196197], [2.885643, 5.835645, 0.009491], [1.461248, 1.509112, 2.078197], [10.183505, 1.457382, 2.08237], [10.123151, 4.401835, 2.083371], [4.327763, 4.352201, 2.073123], [7.246872, 1.477439, 2.01228], [2.895838, 2.924923, 4.341974], [2.883122, 5.906799, 4.071032], [11.680019, 5.844033, 4.068827], [8.620945, 0.014829, 4.06782], [8.707984, 2.851067, 4.065915], [4.28595, 7.31804, 14.664748], [9.571328, -0.274761, 14.946455], [9.044168, 3.728313, 14.670605], [11.363734, 2.099026, 14.665704], [4.864551, 3.140423, 14.687581], [9.279876, 1.71472, 12.685386], [2.859376, 2.915983, 12.681063], [11.016555, 4.076796, 12.613761], [4.672614, 5.231849, 12.685773], [12.764847, 6.437159, 12.688122], [11.314716, 2.043517, 10.616434], [4.931433, 3.212334, 10.620467], [4.352778, 7.273278, 10.632478], [9.563223, -0.280814, 10.602362], [8.984145, 3.773612, 10.616221], [4.638513, 5.274204, 8.545794], [1.150888, 0.555199, 8.547094], [9.245451, 1.755587, 8.546195], [2.897127, 2.913058, 8.617369], [11.056799, 4.072162, 8.557275], [9.626459, -0.334958, 6.557317], [9.047925, 3.841263, 6.560103], [2.551236, 4.892097, 6.560035], [4.871099, 3.256535, 6.564353], [4.345661, 7.272042, 6.285575], [5.219813, 1.183157, 16.908341], [11.005422, 7.076257, 17.153037], [8.191002, 1.199278, 17.159345], [8.041423, 4.075014, 17.15866], [8.128422, 6.92759, 17.16583], [6.645798, 2.604858, 19.132344], [9.57167, -0.259396, 19.21381], [6.694602, 8.479847, 19.142416], [9.601734, 5.516328, 19.139], [6.634401, -0.235689, 19.132832], [5.798062, 2.93029, 0.009298], [5.810157, 5.830199, 0.011338], [2.90172, 0.03187, 0.026687], [11.017134, 6.989984, 21.194581], [5.789736, 0.031488, 0.012348], [7.26746, 4.413192, 2.081995], [7.281639, 7.264615, 2.07848], [4.316802, 1.501478, 2.079983], [7.230208, -1.452775, 2.073211], [4.344911, 7.280185, 2.009326], [8.700883, 5.830474, 4.340699], [5.784317, 0.103718, 4.070666], [5.873269, 2.943013, 4.069625], [5.718732, 5.822776, 4.067234], [2.903505, -0.050643, 4.065096], [7.182217, 1.51862, 14.68251], [6.669797, 5.530417, 14.946642], [3.246111, 0.820668, 14.687841], [8.466457, 7.911579, 14.684361], [10.674431, 6.049984, 14.670978], [6.376916, 7.52144, 12.690016], [8.663183, 5.818248, 12.678793], [5.211899, 1.174032, 12.623433], [7.573182, -0.573261, 12.689683], [6.960359, 3.53326, 12.690996], [5.506834, -0.857873, 10.621487], [10.733165, 6.116843, 10.616297], [7.253828, 1.465312, 10.636664], [6.661567, 5.524551, 10.602436], [3.180862, 0.873676, 10.621251], [7.539101, -0.530617, 8.545847], [6.955858, 3.456489, 8.546932], [6.343912, 7.562068, 8.546053], [8.700554, 5.816661, 8.616469], [5.251995, 1.169247, 8.557482], [6.724344, 5.469284, 6.556121], [3.241736, 0.938618, 6.561115], [5.453367, -0.912889, 6.559763], [10.676466, 6.159641, 6.563153], [7.248852, 1.467296, 6.285443]]}, "relaxed_by_dft_angstrom": {"symbols": ["Ag", "Ag", "Ag", "Ag", "Ag", "Ag", "Ag", "Ag", "Ag", "Ag", "Ag", "Ag", "Ag", "Ag", "Ag", "Ag", "Ag", "Ag", "Ag", "Ag", "Ag", "Ag", "Ag", "Ag", "Ag", "Ag", "Ag", "Ag", "Ag", "Ag", "Ag", "Ag", "Ag", "Ag", "Ag", "Ag", "Ag", "Ag", "Ag", "Ag", "Ag", "Ag", "Ag", "Ag", "Ag", "Ag", "Ag", "Ag", "Ag", "Ag", "V", "Ag", "Ag", "Ag", "Ag", "Ag", "Ag", "Ag", "Ag", "Ag", "Ag", "Ag", "Ag", "Ag", "Ag", "Ag", "Ag", "Ag", "Ag", "Ag", "Ag", "Ag", "Ag", "Ag", "Ag", "Ag", "Ag", "Ag", "Ag", "Ag", "Ag", "Ag", "Ag", "Ag", "Ag", "Ag", "Ag", "Ag", "Ag", "Ag", "Ag", "Ag", "Ag", "Ag", "Ag", "Ag", "Ag", "Ag", "Ag", "Ag"], "cell": [[8.707596, -2.902532, 0.0], [2.902532, 8.707596, 0.0], [2.322026, 1.161013, 21.199068]], "positions": [[11.022733, 4.087443, 16.880223], [5.211284, 4.176529, 17.15348], [5.303134, 7.028629, 17.151568], [2.234116, 1.184832, 17.158381], [11.051857, 1.109619, 17.157249], [12.449793, 5.519742, 19.142234], [6.667936, 5.545897, 19.216827], [9.596706, 2.664421, 19.155986], [3.800909, 2.616679, 19.140232], [3.741414, 5.570247, 19.14208], [-0.009442, 0.027634, 0.016871], [8.713256, 0.025791, 0.015787], [8.708661, 2.933611, 0.032049], [5.210176, 4.090311, 21.203641], [2.88272, 5.837986, 0.01626], [1.463096, 1.505516, 2.08222], [10.181105, 1.455815, 2.089455], [10.12409, 4.401057, 2.091794], [4.327835, 4.35274, 2.07403], [7.246952, 1.477488, 2.016133], [2.897286, 2.924751, 4.349999], [2.885298, 5.900868, 4.073071], [11.6779, 5.842822, 4.071911], [8.623091, 0.011381, 4.068915], [8.710794, 2.850982, 4.072454], [4.28804, 7.322816, 14.666826], [9.570906, -0.272616, 14.944562], [9.040267, 3.731793, 14.66866], [11.363531, 2.098766, 14.664647], [4.867406, 3.149243, 14.680028], [9.280492, 1.717264, 12.68219], [2.859883, 2.916727, 12.672997], [11.0181, 4.07878, 12.607633], [4.669015, 5.236397, 12.681159], [12.761876, 6.43531, 12.68367], [11.315406, 2.043819, 10.611333], [4.929775, 3.214632, 10.616291], [4.352927, 7.275693, 10.624144], [9.562676, -0.282346, 10.60143], [8.985663, 3.770851, 10.611103], [4.637557, 5.273415, 8.542753], [1.152446, 0.557162, 8.543827], [9.247708, 1.753048, 8.544574], [2.895402, 2.910973, 8.617473], [11.05635, 4.073134, 8.555649], [9.624834, -0.334478, 6.55253], [9.048949, 3.838141, 6.559422], [2.553105, 4.893322, 6.559161], [4.874776, 3.255243, 6.563363], [4.347943, 7.270386, 6.27918], [5.220648, 1.188006, 16.922262], [10.993145, 7.078308, 17.150257], [8.208188, 1.20187, 17.154533], [8.041878, 4.065388, 17.157067], [8.126574, 6.912772, 17.160007], [6.64827, 2.608711, 19.142507], [9.570497, -0.260022, 19.217084], [6.690689, 8.478514, 19.153542], [9.598184, 5.515739, 19.142355], [6.635844, -0.238399, 19.14079], [5.799892, 2.929929, 0.015817], [5.810001, 5.827282, 0.017356], [2.902785, 0.03148, 0.028263], [11.014716, 6.988263, 21.20338], [5.789025, 0.031013, 0.017549], [7.270846, 4.409594, 2.089565], [7.278993, 7.262659, 2.084638], [4.318916, 1.499842, 2.084631], [7.229652, -1.452647, 2.074627], [4.345449, 7.280894, 2.011459], [8.703911, 5.828498, 4.349503], [5.785204, 0.097962, 4.073552], [5.869918, 2.941711, 4.071776], [5.721831, 5.818858, 4.069594], [2.90497, -0.048449, 4.067521], [7.187828, 1.517888, 14.676429], [6.668862, 5.531979, 14.94553], [3.239536, 0.82995, 14.677934], [8.46058, 7.908429, 14.675426], [10.670836, 6.055142, 14.670487], [6.376483, 7.521599, 12.685446], [8.664769, 5.817647, 12.670495], [5.213241, 1.175486, 12.618782], [7.571574, -0.571134, 12.683692], [6.959067, 3.532812, 12.684985], [5.506555, -0.858296, 10.616345], [10.731883, 6.118784, 10.609372], [7.253928, 1.466348, 10.63006], [6.659688, 5.522548, 10.600637], [3.181292, 0.870264, 10.618277], [7.539353, -0.530987, 8.541861], [6.957081, 3.456835, 8.543654], [6.345005, 7.558739, 8.542795], [8.698822, 5.814489, 8.616018], [5.250228, 1.170351, 8.559276], [6.722202, 5.469241, 6.552714], [3.243697, 0.934102, 6.559506], [5.457171, -0.911643, 6.55917], [10.680835, 6.157635, 6.561975], [7.249794, 1.465746, 6.279552]]}}, {"cell": "Σ5(100) twist boundary with one V", "site": "in place of one Ag, 0.0 Å from site 1, with like sites only 2.71 Å apart, 10 neighbours at 2.67–2.98 Å and the next at 3.60, +2.7 µB", "energy_from_the_grain_eV": 0.09, "dft_version": "0.2.0", "k_mesh": [4, 4, 2], "energy_eV": -755700.9753417282, "stress_GPa": [[1.1386, -0.0145, -0.0185], [-0.0145, 1.1624, 0.0293], [-0.0185, 0.0293, 0.3676]], "total_site_moment_bohr_magnetons": 2.89, "start_made_by": "relaxation in the learned potential PET-OMat", "start_angstrom": {"symbols": ["Ag", "Ag", "Ag", "V", "Ag", "Ag", "Ag", "Ag", "Ag", "Ag", "Ag", "Ag", "Ag", "Ag", "Ag", "Ag", "Ag", "Ag", "Ag", "Ag", "Ag", "Ag", "Ag", "Ag", "Ag", "Ag", "Ag", "Ag", "Ag", "Ag", "Ag", "Ag", "Ag", "Ag", "Ag", "Ag", "Ag", "Ag", "Ag", "Ag", "Ag", "Ag", "Ag", "Ag", "Ag", "Ag", "Ag", "Ag", "Ag", "Ag", "Ag", "Ag", "Ag", "Ag", "Ag", "Ag", "Ag", "Ag", "Ag", "Ag", "Ag", "Ag", "Ag", "Ag", "Ag", "Ag", "Ag", "Ag", "Ag", "Ag", "Ag", "Ag", "Ag", "Ag", "Ag", "Ag", "Ag", "Ag", "Ag", "Ag", "Ag", "Ag", "Ag", "Ag", "Ag", "Ag", "Ag", "Ag", "Ag", "Ag", "Ag", "Ag", "Ag", "Ag", "Ag", "Ag", "Ag", "Ag", "Ag", "Ag"], "cell": [[8.707596, -2.902532, 0.0], [2.902532, 8.707596, 0.0], [2.322026, 1.161013, 21.199068]], "positions": [[11.048323, 4.085494, 16.888126], [5.262381, 4.147844, 17.170007], [5.343018, 7.007261, 17.144614], [2.273003, 1.163026, 17.175392], [11.090704, 1.070639, 17.139965], [12.509336, 5.494069, 19.122872], [6.712188, 5.532, 19.211328], [9.633544, 2.645647, 19.145348], [3.822682, 2.590613, 19.122556], [3.775153, 5.545447, 19.135916], [0.029718, 0.007288, -0.001306], [8.746721, 0.007512, 0.009194], [8.747163, 2.911787, 0.024064], [5.247981, 4.069605, 21.188878], [2.92543, 5.816636, 0.010428], [1.494354, 1.486544, 2.078046], [10.219419, 1.439274, 2.077977], [10.158273, 4.385759, 2.082466], [4.367514, 4.334096, 2.067463], [7.279393, 1.459696, 2.010713], [2.907934, 2.915495, 4.339101], [2.925975, 5.88591, 4.060302], [11.707839, 5.82798, 4.075332], [8.649776, -0.001089, 4.059268], [8.752974, 2.827973, 4.077202], [4.25231, 7.358597, 14.695146], [9.58147, -0.296006, 14.970419], [9.005111, 3.758809, 14.658131], [11.309506, 2.127313, 14.66643], [4.794192, 3.159634, 14.699176], [9.235286, 1.735245, 12.686941], [2.821213, 2.93438, 12.678779], [10.986204, 4.102895, 12.625073], [4.629205, 5.252209, 12.702456], [12.725889, 6.455077, 12.694437], [11.275519, 2.064549, 10.623043], [4.892094, 3.234482, 10.621123], [4.314915, 7.289165, 10.636028], [9.527051, -0.261671, 10.605338], [8.947092, 3.798429, 10.623837], [4.598654, 5.290868, 8.545994], [1.1143, 0.571802, 8.549574], [9.213001, 1.778362, 8.551933], [2.866117, 2.934617, 8.616793], [11.022245, 4.09197, 8.556712], [9.597255, -0.312802, 6.569079], [9.004245, 3.861603, 6.568372], [2.508019, 4.912933, 6.552914], [4.842654, 3.279216, 6.549768], [4.329488, 7.276907, 6.286051], [5.202891, 1.162849, 16.891914], [11.080414, 7.04614, 17.170209], [8.246749, 1.181164, 17.141059], [8.085127, 4.060434, 17.170175], [8.181722, 6.888408, 17.145773], [6.690427, 2.585491, 19.139573], [9.613944, -0.278044, 19.200578], [6.726586, 8.458647, 19.133203], [9.643478, 5.501077, 19.145041], [6.674651, -0.260142, 19.135419], [5.836625, 2.910479, 0.007241], [5.85076, 5.813192, 0.011903], [2.937411, 0.01543, 0.022607], [11.057715, 6.968579, 21.190302], [5.822091, 0.011039, 0.010537], [7.308291, 4.38768, 2.082751], [7.316748, 7.245082, 2.076097], [4.348047, 1.486833, 2.083588], [7.266161, -1.474401, 2.066535], [4.379445, 7.26788, 2.009264], [8.71585, 5.815666, 4.340804], [5.821957, 0.081787, 4.060622], [5.905345, 2.926592, 4.074772], [5.753086, 5.805976, 4.060393], [2.943337, -0.071245, 4.071834], [7.15329, 1.544658, 14.684352], [6.641949, 5.528707, 14.946539], [3.196852, 0.833318, 14.697513], [8.41113, 7.929319, 14.661318], [10.618981, 6.084228, 14.690167], [6.334808, 7.53853, 12.684043], [8.628353, 5.84358, 12.677624], [5.175812, 1.198466, 12.618462], [7.535998, -0.54737, 12.694977], [6.909592, 3.553174, 12.697473], [5.469257, -0.83703, 10.618469], [10.701838, 6.137565, 10.623265], [7.217183, 1.485679, 10.631328], [6.622344, 5.541039, 10.605221], [3.14241, 0.893176, 10.619229], [7.502784, -0.514013, 8.54493], [6.916685, 3.473745, 8.551327], [6.308346, 7.582248, 8.550069], [8.672776, 5.837727, 8.62084], [5.216197, 1.189585, 8.551312], [6.694937, 5.491225, 6.57217], [3.200938, 0.957564, 6.563552], [5.413133, -0.895422, 6.552639], [10.649411, 6.178432, 6.553058], [7.230388, 1.472183, 6.286639]]}, "relaxed_by_dft_angstrom": {"symbols": ["Ag", "Ag", "Ag", "V", "Ag", "Ag", "Ag", "Ag", "Ag", "Ag", "Ag", "Ag", "Ag", "Ag", "Ag", "Ag", "Ag", "Ag", "Ag", "Ag", "Ag", "Ag", "Ag", "Ag", "Ag", "Ag", "Ag", "Ag", "Ag", "Ag", "Ag", "Ag", "Ag", "Ag", "Ag", "Ag", "Ag", "Ag", "Ag", "Ag", "Ag", "Ag", "Ag", "Ag", "Ag", "Ag", "Ag", "Ag", "Ag", "Ag", "Ag", "Ag", "Ag", "Ag", "Ag", "Ag", "Ag", "Ag", "Ag", "Ag", "Ag", "Ag", "Ag", "Ag", "Ag", "Ag", "Ag", "Ag", "Ag", "Ag", "Ag", "Ag", "Ag", "Ag", "Ag", "Ag", "Ag", "Ag", "Ag", "Ag", "Ag", "Ag", "Ag", "Ag", "Ag", "Ag", "Ag", "Ag", "Ag", "Ag", "Ag", "Ag", "Ag", "Ag", "Ag", "Ag", "Ag", "Ag", "Ag", "Ag"], "cell": [[8.707596, -2.902532, 0.0], [2.902532, 8.707596, 0.0], [2.322026, 1.161013, 21.199068]], "positions": [[11.043003, 4.097891, 16.885605], [5.253431, 4.125044, 17.171305], [5.321543, 6.973345, 17.160221], [2.267211, 1.152372, 17.138298], [11.081047, 1.092901, 17.147519], [12.496233, 5.498278, 19.127015], [6.707158, 5.527264, 19.221407], [9.631443, 2.65021, 19.155194], [3.820225, 2.58522, 19.127126], [3.772469, 5.539853, 19.145114], [0.029036, 0.005976, 0.004891], [8.747414, 0.004073, 0.014546], [8.744917, 2.91395, 0.029308], [5.247493, 4.066297, 21.199317], [2.92084, 5.817293, 0.014493], [1.497274, 1.482473, 2.083906], [10.217288, 1.437709, 2.081488], [10.158635, 4.385795, 2.086454], [4.365966, 4.334781, 2.072436], [7.281694, 1.459534, 2.016361], [2.908157, 2.914843, 4.34756], [2.924429, 5.882112, 4.062613], [11.703887, 5.826758, 4.077224], [8.654431, -0.004516, 4.063009], [8.753856, 2.830643, 4.080984], [4.268372, 7.366066, 14.699917], [9.573121, -0.278449, 14.954823], [9.005313, 3.758382, 14.662896], [11.316973, 2.129159, 14.667606], [4.806914, 3.166091, 14.690227], [9.237332, 1.738891, 12.684001], [2.822328, 2.939224, 12.667973], [10.990211, 4.101196, 12.622058], [4.6302, 5.257588, 12.697739], [12.726402, 6.452502, 12.687682], [11.273738, 2.065549, 10.617752], [4.891768, 3.238321, 10.616113], [4.31577, 7.287921, 10.628963], [9.525955, -0.262932, 10.602192], [8.949156, 3.7966, 10.620189], [4.599632, 5.289175, 8.542328], [1.115654, 0.571839, 8.546907], [9.213712, 1.77506, 8.548623], [2.865948, 2.934385, 8.616875], [11.020983, 4.091396, 8.556653], [9.595884, -0.312846, 6.567407], [9.007099, 3.857261, 6.566902], [2.513361, 4.914222, 6.551827], [4.847864, 3.275101, 6.549918], [4.331131, 7.274475, 6.280337], [5.225584, 1.158056, 16.885182], [11.050368, 7.065666, 17.165281], [8.243706, 1.194125, 17.14215], [8.082915, 4.066834, 17.171419], [8.161627, 6.901079, 17.150822], [6.691088, 2.58716, 19.147442], [9.613094, -0.279761, 19.203387], [6.716998, 8.454661, 19.141489], [9.637909, 5.507939, 19.146815], [6.67112, -0.255989, 19.141432], [5.836009, 2.911226, 0.017698], [5.848204, 5.810852, 0.018697], [2.937877, 0.013216, 0.026515], [11.054644, 6.971354, 21.196727], [5.823135, 0.013706, 0.016924], [7.308257, 4.386273, 2.089395], [7.31475, 7.244749, 2.081], [4.348661, 1.485471, 2.09316], [7.267443, -1.473766, 2.067802], [4.379688, 7.267444, 2.011841], [8.714901, 5.81498, 4.349842], [5.824513, 0.075541, 4.063053], [5.902782, 2.92531, 4.079055], [5.755243, 5.802491, 4.063354], [2.945336, -0.071754, 4.07913], [7.160836, 1.537796, 14.680668], [6.641146, 5.528928, 14.950273], [3.210303, 0.848489, 14.653988], [8.414262, 7.92201, 14.661594], [10.631748, 6.086171, 14.685687], [6.339246, 7.534986, 12.677889], [8.633495, 5.839493, 12.674914], [5.185291, 1.199457, 12.60567], [7.535945, -0.546568, 12.68725], [6.91185, 3.553203, 12.693433], [5.471607, -0.838682, 10.614274], [10.701899, 6.136665, 10.62102], [7.220185, 1.489031, 10.62314], [6.625039, 5.54005, 10.602704], [3.143492, 0.890716, 10.616472], [7.502509, -0.515455, 8.541741], [6.919474, 3.476337, 8.547643], [6.31031, 7.578511, 8.547493], [8.673092, 5.837881, 8.620833], [5.215542, 1.190405, 8.552542], [6.694515, 5.491595, 6.568156], [3.202995, 0.954585, 6.563204], [5.416267, -0.892613, 6.552462], [10.654401, 6.175083, 6.552841], [7.23288, 1.470778, 6.280705]]}}], "run_times": ["r²SCAN equation of state in the DFT code (1 atoms): 14 s on 16 vCPUs (Intel Xeon).", "vibrations with the learned potential PET-OMat (108 atoms): 63 s on 16 vCPUs (Intel Xeon).", "search for sites, and vibrations, with the learned potential PET-OMat, 4 runs (88 to 108 atoms): 86 to 239 s each on 16 vCPUs (AMD EPYC).", "r²SCAN relaxation, 4 runs (88 to 108 atoms): 119 to 204 s each on 16 vCPUs (AMD EPYC, Intel Xeon).", "r²SCAN relaxation, 11 runs (88 to 108 atoms): 372 to 2,544 s each on 60 vCPUs (AMD EPYC).", "search for the boundary's structure with the learned potential PET-OMat, 3 runs (88 to 100 atoms): 48 to 56 s each on 16 vCPUs (Intel Xeon)."]}